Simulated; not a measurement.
{"material": "P in Ir at 800 K", "family": "solutes at the grain boundaries of liners, plugs and other chip metals", "design": {"metal": "Ir", "solute": "P", "kelvin": 800}, "subject": "A solute's segregation to high-angle grain boundaries of a metal", "method": "The DFT code: r²SCAN with PAW at 420 eV and Gaussian smearing of 0.2 eV, extrapolated to none, with spin where the host is Co, and a starting spin on solutes that may keep one. One solute lies in a crystal of 96 to 128 atoms, or at one of three high-angle boundaries in a periodic bicrystal of 80 to 112. The learned potential PET-OMat (or PET-MAD, for Ti, and for O and F in Co, Mo and W) picks up to four sites at each, and DFT relaxes them. The boundaries' widths, the harmonic vibrations and the thermal expansion come from such a potential. White and Coghlan's isotherm combines the sites. Each energy is corrected, from DFT's stress, for the strain that the cell would release if the grain could swell or the boundary widen. The boundary's stiffness is the potential's.", "check_against_measurements": {"summary": "No usable free energy of one solute was found measured in any of these metals, so the checks are on others. On fourteen pairs in Cu, Ni, Al, Pt and Nb, the change between two solutes was 0.28 eV off, against 0.46 for predicting no change, and on ten in Fe it was 0.55 against 0.35, mostly since P and S were 1.1 and 0.7 eV too strong, with nearly every large change in the right direction. The measured values were about 0.6 of ours, so the error grows with the strength. Four pairs in hcp metals were checked, which is too few for a verdict. Ca and Y in Mg (−0.37 and −0.25 eV) were near the −0.32 and −0.27 that we derived from single boundaries' profiles (Mouhib 2024, whose own value from the peak is about −0.16, and Robson 2016). Co and Cr in Zr were too strong by 1.2 and 0.5 eV, against tracer diffusion's −0.07 and 0 (Corvalán Moya 2007), and the cause is unchecked. In an as-grown Ru film, which needn't be at equilibrium, one impurity that segregates in our calculation wasn't enriched at the boundaries (Wang and co-workers). Nothing checks the deepest site or the added volume, and the clean boundaries' energies, which the reports print, failed a check against hot metals, by threefold in W and Mo.", "properties": {"free energy of segregation to the boundaries": {"bar": "unchecked", "least_change_taken_as_resolved": "0.7 eV"}}, "failed": {"a clean boundary's energy": "an error in a change of 0.60 in the logarithm, against a bar of 0.30 and 0.50 for predicting no change"}}, "limits": "Three ordered boundaries stand for a polycrystal's. The sites fill independently, so solutes neither attract nor repel one another, beyond their own images 5 to 10 Å away. Whether the solute would dissolve or precipitate isn't tested. A site is set aside if the boundary rebuilds around it and stays so without the solute. In the small cell one grain can slide about 1 Å towards a solute. Such sites are kept, and their number is rough. A solute with no preference comes out near −0.05 eV, since the sites that are counted can make several monolayers. The boundaries in Ti, hcp Co and Au include twins or other boundaries of low energy, since some that are more general rebuild in the potential. r²SCAN in the DFT code gives hcp Co a fault of −75 mJ/m², against a measured 27 (Korner 1983), and magnetises Pd, which is held nonmagnetic here. The causes are unchecked. A solute with spin starts from one state in each cell, and no lower one is sought. In test cells of non-magnetic metals, of which only Cu's had a grain boundary, other starts lowered none by more than 0.13 eV, except Co in Au (0.7 eV). At the twist boundaries of Ti and hcp Co, the k-mesh lacks some of the cell's symmetry along its long axis, which the DFT code may warn of. The effect wasn't measured.", "values": [{"property": "volume that one dissolved atom adds", "value": 0.02, "unit": "Å³"}, {"property": "free energy of segregation to the boundaries", "value": -1.868, "unit": "eV"}, {"property": "segregation energy at the deepest site that was calculated", "value": -2.278, "unit": "eV"}], "free_energy_of_segregation_eV_by_kelvin": {"400": -2.04, "500": -1.994, "600": -1.95, "700": -1.908, "800": -1.868, "900": -1.83}, "report": "Ir is fcc here, with a = 3.844 Å and a bulk modulus of 377 GPa.\nIn the grain, P (in place of one Ir, 12 neighbours at 2.44–3.04 Å and the next at 3.43) changes the volume by +0.02 Å³, or +0% of one Ir atom's. The learned potential PET-OMat relaxed that cell, and r²SCAN relaxed it further.\nThe energy to move one P from the grain to each site, without vibrations, so that a negative one attracts it. The learned potential PET-OMat picked and first relaxed these sites, and r²SCAN in the DFT code relaxed them further wherever its forces asked for that. A site's number names a place in that clean boundary, and is the same for every solute in this metal. Its count can take in other sites that are nearly alike.\n  Σ5(210) tilt, clean 1.67 J/m² at 0 K:\n    -2.24 eV, counted as 6.1 sites/nm² (in place of one Ir, 0.3 Å from site 2, 5 neighbours at 2.28–2.49 Å and the next at 2.86)\n    -2.20 eV, counted as 6.1 sites/nm² (in place of one Ir, 0.5 Å from site 1, 7 neighbours at 2.30–2.68 Å and the next at 3.15)\n    -2.05 eV, counted as 6.1 sites/nm² (interstitial, 7 neighbours at 2.25–2.46 Å and the next at 2.91)\n  Σ9(221) tilt, clean 1.33 J/m² at 0 K:\n    -2.28 eV, counted as 9.0 sites/nm² (interstitial, with like sites only 2.72 Å apart, 8 neighbours at 2.20–2.64 Å and the next at 3.42)\n    -1.64 eV, counted as 9.0 sites/nm² (in place of one Ir, 1.7 Å from site 4, with like sites only 2.72 Å apart, 7 neighbours at 2.38–2.60 Å and the next at 3.29)\n    -1.64 eV, counted as 9.0 sites/nm² (interstitial, with like sites only 2.72 Å apart, 5 neighbours at 2.16–2.24 Å and the next at 2.97)\n  Σ5(100) twist, clean 1.35 J/m² at 0 K:\n    -1.67 eV, counted as 21.7 sites/nm² (in place of one Ir, 0.6 Å from site 1, with like sites only 2.50 Å apart, 5 neighbours at 2.25–2.47 Å and the next at 2.81)\n    -1.08 eV, counted as 10.8 sites/nm² (interstitial, with like sites only 2.78 Å apart, 9 neighbours at 2.20–2.94 Å and the next at 3.57)\nTo the three boundaries together, at 800 K and a quarter of a monolayer, the free energy of segregation is -1.87 eV. It would be -2.16 without the vibrations and thermal expansion, which are the learned potential's, on the structures that it relaxed.", "cells": [{"cell": "clean grain", "k_mesh": [6, 6, 6], "energy_eV": -1290461.7079003535, "stress_GPa": [[-0.1337, -0.0, -0.0], [-0.0, -0.1337, 0.0], [-0.0, 0.0, -0.1337]], "total_site_moment_bohr_magnetons": 0.0, "start_made_by": "the ideal lattice", "start_angstrom": {"symbols": ["Ir", "Ir", "Ir", "Ir", "Ir", "Ir", "Ir", "Ir", "Ir", "Ir", "Ir", "Ir", "Ir", "Ir", "Ir", "Ir", "Ir", "Ir", "Ir", "Ir", "Ir", "Ir", "Ir", "Ir", "Ir", "Ir", "Ir", "Ir", "Ir", "Ir", "Ir", "Ir", "Ir", "Ir", "Ir", "Ir", "Ir", "Ir", "Ir", "Ir", "Ir", "Ir", "Ir", "Ir", "Ir", "Ir", "Ir", "Ir", "Ir", "Ir", "Ir", "Ir", "Ir", "Ir", "Ir", "Ir", "Ir", "Ir", "Ir", "Ir", "Ir", "Ir", "Ir", "Ir", "Ir", "Ir", "Ir", "Ir", "Ir", "Ir", "Ir", "Ir", "Ir", "Ir", "Ir", "Ir", "Ir", "Ir", "Ir", "Ir", "Ir", "Ir", "Ir", "Ir", "Ir", "Ir", "Ir", "Ir", "Ir", "Ir", "Ir", "Ir", "Ir", "Ir", "Ir", "Ir", "Ir", "Ir", "Ir", "Ir", "Ir", "Ir", "Ir", "Ir", "Ir", "Ir", "Ir", "Ir"], "cell": [[11.5329, 0.0, 0.0], [0.0, 11.5329, 0.0], [0.0, 0.0, 11.5329]], "positions": [[0.0, 0.0, 0.0], [0.0, 1.92215, 1.92215], [1.92215, 0.0, 1.92215], [1.92215, 1.92215, 0.0], [0.0, 0.0, 3.8443], [0.0, 1.92215, 5.76645], [1.92215, 0.0, 5.76645], [1.92215, 1.92215, 3.8443], [0.0, 0.0, 7.6886], [0.0, 1.92215, 9.61075], [1.92215, 0.0, 9.61075], [1.92215, 1.92215, 7.6886], [0.0, 3.8443, 0.0], [0.0, 5.76645, 1.92215], [1.92215, 3.8443, 1.92215], [1.92215, 5.76645, 0.0], [0.0, 3.8443, 3.8443], [0.0, 5.76645, 5.76645], [1.92215, 3.8443, 5.76645], [1.92215, 5.76645, 3.8443], [0.0, 3.8443, 7.6886], [0.0, 5.76645, 9.61075], [1.92215, 3.8443, 9.61075], [1.92215, 5.76645, 7.6886], [0.0, 7.6886, 0.0], [0.0, 9.61075, 1.92215], [1.92215, 7.6886, 1.92215], [1.92215, 9.61075, 0.0], [0.0, 7.6886, 3.8443], [0.0, 9.61075, 5.76645], [1.92215, 7.6886, 5.76645], [1.92215, 9.61075, 3.8443], [0.0, 7.6886, 7.6886], [0.0, 9.61075, 9.61075], [1.92215, 7.6886, 9.61075], [1.92215, 9.61075, 7.6886], [3.8443, 0.0, 0.0], [3.8443, 1.92215, 1.92215], [5.76645, 0.0, 1.92215], [5.76645, 1.92215, 0.0], [3.8443, 0.0, 3.8443], [3.8443, 1.92215, 5.76645], [5.76645, 0.0, 5.76645], [5.76645, 1.92215, 3.8443], [3.8443, 0.0, 7.6886], [3.8443, 1.92215, 9.61075], [5.76645, 0.0, 9.61075], [5.76645, 1.92215, 7.6886], [3.8443, 3.8443, 0.0], [3.8443, 5.76645, 1.92215], [5.76645, 3.8443, 1.92215], [5.76645, 5.76645, 0.0], [3.8443, 3.8443, 3.8443], [3.8443, 5.76645, 5.76645], [5.76645, 3.8443, 5.76645], [5.76645, 5.76645, 3.8443], [3.8443, 3.8443, 7.6886], [3.8443, 5.76645, 9.61075], [5.76645, 3.8443, 9.61075], [5.76645, 5.76645, 7.6886], [3.8443, 7.6886, 0.0], [3.8443, 9.61075, 1.92215], [5.76645, 7.6886, 1.92215], [5.76645, 9.61075, 0.0], [3.8443, 7.6886, 3.8443], [3.8443, 9.61075, 5.76645], [5.76645, 7.6886, 5.76645], [5.76645, 9.61075, 3.8443], [3.8443, 7.6886, 7.6886], [3.8443, 9.61075, 9.61075], [5.76645, 7.6886, 9.61075], [5.76645, 9.61075, 7.6886], [7.6886, 0.0, 0.0], [7.6886, 1.92215, 1.92215], [9.61075, 0.0, 1.92215], [9.61075, 1.92215, 0.0], [7.6886, 0.0, 3.8443], [7.6886, 1.92215, 5.76645], [9.61075, 0.0, 5.76645], [9.61075, 1.92215, 3.8443], [7.6886, 0.0, 7.6886], [7.6886, 1.92215, 9.61075], [9.61075, 0.0, 9.61075], [9.61075, 1.92215, 7.6886], [7.6886, 3.8443, 0.0], [7.6886, 5.76645, 1.92215], [9.61075, 3.8443, 1.92215], [9.61075, 5.76645, 0.0], [7.6886, 3.8443, 3.8443], [7.6886, 5.76645, 5.76645], [9.61075, 3.8443, 5.76645], [9.61075, 5.76645, 3.8443], [7.6886, 3.8443, 7.6886], [7.6886, 5.76645, 9.61075], [9.61075, 3.8443, 9.61075], [9.61075, 5.76645, 7.6886], [7.6886, 7.6886, 0.0], [7.6886, 9.61075, 1.92215], [9.61075, 7.6886, 1.92215], [9.61075, 9.61075, 0.0], [7.6886, 7.6886, 3.8443], [7.6886, 9.61075, 5.76645], [9.61075, 7.6886, 5.76645], [9.61075, 9.61075, 3.8443], [7.6886, 7.6886, 7.6886], [7.6886, 9.61075, 9.61075], [9.61075, 7.6886, 9.61075], [9.61075, 9.61075, 7.6886]]}, "relaxed_by_dft_angstrom": {"symbols": ["Ir", "Ir", "Ir", "Ir", "Ir", "Ir", "Ir", "Ir", "Ir", "Ir", "Ir", "Ir", "Ir", "Ir", "Ir", "Ir", "Ir", "Ir", "Ir", "Ir", "Ir", "Ir", "Ir", "Ir", "Ir", "Ir", "Ir", "Ir", "Ir", "Ir", "Ir", "Ir", "Ir", "Ir", "Ir", "Ir", "Ir", "Ir", "Ir", "Ir", "Ir", "Ir", "Ir", "Ir", "Ir", "Ir", "Ir", "Ir", "Ir", "Ir", "Ir", "Ir", "Ir", "Ir", "Ir", "Ir", "Ir", "Ir", "Ir", "Ir", "Ir", "Ir", "Ir", "Ir", "Ir", "Ir", "Ir", "Ir", "Ir", "Ir", "Ir", "Ir", "Ir", "Ir", "Ir", "Ir", "Ir", "Ir", "Ir", "Ir", "Ir", "Ir", "Ir", "Ir", "Ir", "Ir", "Ir", "Ir", "Ir", "Ir", "Ir", "Ir", "Ir", "Ir", "Ir", "Ir", "Ir", "Ir", "Ir", "Ir", "Ir", "Ir", "Ir", "Ir", "Ir", "Ir", "Ir", "Ir"], "cell": [[11.5329, 0.0, 0.0], [0.0, 11.5329, 0.0], [0.0, 0.0, 11.5329]], "positions": [[-0.0, -0.0, -0.0], [-0.0, 1.92215, 1.92215], [1.92215, -0.0, 1.92215], [1.92215, 1.92215, -0.0], [-0.0, -0.0, 3.8443], [-0.0, 1.92215, 5.76645], [1.92215, -0.0, 5.76645], [1.92215, 1.92215, 3.8443], [-0.0, -0.0, 7.6886], [-0.0, 1.92215, 9.61075], [1.92215, -0.0, 9.61075], [1.92215, 1.92215, 7.6886], [-0.0, 3.8443, -0.0], [-0.0, 5.76645, 1.92215], [1.92215, 3.8443, 1.92215], [1.92215, 5.76645, -0.0], [-0.0, 3.8443, 3.8443], [-0.0, 5.76645, 5.76645], [1.92215, 3.8443, 5.76645], [1.92215, 5.76645, 3.8443], [-0.0, 3.8443, 7.6886], [-0.0, 5.76645, 9.61075], [1.92215, 3.8443, 9.61075], [1.92215, 5.76645, 7.6886], [-0.0, 7.6886, -0.0], [-0.0, 9.61075, 1.92215], [1.92215, 7.6886, 1.92215], [1.92215, 9.61075, -0.0], [-0.0, 7.6886, 3.8443], [-0.0, 9.61075, 5.76645], [1.92215, 7.6886, 5.76645], [1.92215, 9.61075, 3.8443], [-0.0, 7.6886, 7.6886], [-0.0, 9.61075, 9.61075], [1.92215, 7.6886, 9.61075], [1.92215, 9.61075, 7.6886], [3.8443, -0.0, -0.0], [3.8443, 1.92215, 1.92215], [5.76645, -0.0, 1.92215], [5.76645, 1.92215, -0.0], [3.8443, -0.0, 3.8443], [3.8443, 1.92215, 5.76645], [5.76645, -0.0, 5.76645], [5.76645, 1.92215, 3.8443], [3.8443, -0.0, 7.6886], [3.8443, 1.92215, 9.61075], [5.76645, -0.0, 9.61075], [5.76645, 1.92215, 7.6886], [3.8443, 3.8443, -0.0], [3.8443, 5.76645, 1.92215], [5.76645, 3.8443, 1.92215], [5.76645, 5.76645, -0.0], [3.8443, 3.8443, 3.8443], [3.8443, 5.76645, 5.76645], [5.76645, 3.8443, 5.76645], [5.76645, 5.76645, 3.8443], [3.8443, 3.8443, 7.6886], [3.8443, 5.76645, 9.61075], [5.76645, 3.8443, 9.61075], [5.76645, 5.76645, 7.6886], [3.8443, 7.6886, -0.0], [3.8443, 9.61075, 1.92215], [5.76645, 7.6886, 1.92215], [5.76645, 9.61075, -0.0], [3.8443, 7.6886, 3.8443], [3.8443, 9.61075, 5.76645], [5.76645, 7.6886, 5.76645], [5.76645, 9.61075, 3.8443], [3.8443, 7.6886, 7.6886], [3.8443, 9.61075, 9.61075], [5.76645, 7.6886, 9.61075], [5.76645, 9.61075, 7.6886], [7.6886, -0.0, -0.0], [7.6886, 1.92215, 1.92215], [9.61075, -0.0, 1.92215], [9.61075, 1.92215, -0.0], [7.6886, -0.0, 3.8443], [7.6886, 1.92215, 5.76645], [9.61075, -0.0, 5.76645], [9.61075, 1.92215, 3.8443], [7.6886, -0.0, 7.6886], [7.6886, 1.92215, 9.61075], [9.61075, -0.0, 9.61075], [9.61075, 1.92215, 7.6886], [7.6886, 3.8443, -0.0], [7.6886, 5.76645, 1.92215], [9.61075, 3.8443, 1.92215], [9.61075, 5.76645, -0.0], [7.6886, 3.8443, 3.8443], [7.6886, 5.76645, 5.76645], [9.61075, 3.8443, 5.76645], [9.61075, 5.76645, 3.8443], [7.6886, 3.8443, 7.6886], [7.6886, 5.76645, 9.61075], [9.61075, 3.8443, 9.61075], [9.61075, 5.76645, 7.6886], [7.6886, 7.6886, -0.0], [7.6886, 9.61075, 1.92215], [9.61075, 7.6886, 1.92215], [9.61075, 9.61075, -0.0], [7.6886, 7.6886, 3.8443], [7.6886, 9.61075, 5.76645], [9.61075, 7.6886, 5.76645], [9.61075, 9.61075, 3.8443], [7.6886, 7.6886, 7.6886], [7.6886, 9.61075, 9.61075], [9.61075, 7.6886, 9.61075], [9.61075, 9.61075, 7.6886]]}}, {"cell": "grain with one P", "site": "in place of one Ir, 12 neighbours at 2.44–3.04 Å and the next at 3.43", "energy_from_the_grain_eV": 0.0, "k_mesh": [6, 6, 6], "energy_eV": -1279270.9038599525, "stress_GPa": [[-0.0182, -0.0, -0.0], [-0.0, -0.0182, -0.0], [-0.0, -0.0, -0.3793]], "total_site_moment_bohr_magnetons": 0.0, "start_made_by": "relaxation in the learned potential PET-OMat", "start_angstrom": {"symbols": ["P", "Ir", "Ir", "Ir", "Ir", "Ir", "Ir", "Ir", "Ir", "Ir", "Ir", "Ir", "Ir", "Ir", "Ir", "Ir", "Ir", "Ir", "Ir", "Ir", "Ir", "Ir", "Ir", "Ir", "Ir", "Ir", "Ir", "Ir", "Ir", "Ir", "Ir", "Ir", "Ir", "Ir", "Ir", "Ir", "Ir", "Ir", "Ir", "Ir", "Ir", "Ir", "Ir", "Ir", "Ir", "Ir", "Ir", "Ir", "Ir", "Ir", "Ir", "Ir", "Ir", "Ir", "Ir", "Ir", "Ir", "Ir", "Ir", "Ir", "Ir", "Ir", "Ir", "Ir", "Ir", "Ir", "Ir", "Ir", "Ir", "Ir", "Ir", "Ir", "Ir", "Ir", "Ir", "Ir", "Ir", "Ir", "Ir", "Ir", "Ir", "Ir", "Ir", "Ir", "Ir", "Ir", "Ir", "Ir", "Ir", "Ir", "Ir", "Ir", "Ir", "Ir", "Ir", "Ir", "Ir", "Ir", "Ir", "Ir", "Ir", "Ir", "Ir", "Ir", "Ir", "Ir", "Ir", "Ir"], "cell": [[11.5329, 0.0, 0.0], [0.0, 11.5329, 0.0], [0.0, 0.0, 11.5329]], "positions": [[0.001144, 0.002504, -0.417607], [0.001144, 1.922092, 1.943695], [1.920732, 0.002504, 1.943695], [1.91893, 1.92029, 0.029446], [0.001144, 0.002504, 3.840352], [0.001144, 1.926118, 5.778433], [1.924758, 0.002504, 5.778433], [1.924441, 1.9258, 3.853623], [0.001144, 0.002504, 7.688062], [0.001144, 1.936334, 9.622939], [1.934974, 0.002504, 9.622939], [1.92618, 1.927539, 7.693273], [0.001144, 3.835266, 0.018775], [0.001144, 5.768954, 1.931352], [1.925609, 3.845522, 1.931695], [1.923361, 5.768954, 0.008631], [0.001144, 3.846832, 3.853473], [0.001144, 5.768954, 5.758064], [1.927309, 3.847558, 5.776746], [1.92864, 5.768954, 3.852757], [0.001144, 3.862935, 7.681197], [0.001144, 5.768954, 9.62187], [1.919672, 3.845189, 9.618854], [1.925395, 5.768954, 7.699328], [0.001144, 7.702642, 0.018775], [0.001144, 9.615816, 1.943695], [1.925609, 7.692386, 1.931695], [1.91893, 9.617618, 0.029446], [0.001144, 7.691076, 3.853473], [0.001144, 9.61179, 5.778433], [1.927309, 7.69035, 5.776746], [1.924441, 9.612108, 3.853623], [0.001144, 7.674973, 7.681197], [0.001144, 9.601574, 9.622939], [1.919672, 7.692719, 9.618854], [1.92618, 9.610369, 7.693273], [3.833906, 0.002504, 0.018775], [3.844162, 1.926969, 1.931695], [5.767594, 0.002504, 1.931352], [5.767594, 1.924721, 0.008631], [3.845472, 0.002504, 3.853473], [3.846198, 1.928669, 5.776746], [5.767594, 0.002504, 5.758064], [5.767594, 1.93, 3.852757], [3.861575, 0.002504, 7.681197], [3.843829, 1.921031, 9.618854], [5.767594, 0.002504, 9.62187], [5.767594, 1.926755, 7.699328], [3.848223, 3.849583, 0.00842], [3.84645, 5.768954, 1.933618], [5.767594, 3.84781, 1.933618], [5.767594, 5.768954, 0.003771], [3.846032, 3.847392, 3.852613], [3.847149, 5.768954, 5.777034], [5.767594, 3.848509, 5.777034], [5.767594, 5.768954, 3.856438], [3.844096, 3.845456, 7.699918], [3.843439, 5.768954, 9.616358], [5.767594, 3.844799, 9.616358], [5.767594, 5.768954, 7.698204], [3.848223, 7.688325, 0.00842], [3.844162, 9.610939, 1.931695], [5.767594, 7.690098, 1.933618], [5.767594, 9.613187, 0.008631], [3.846032, 7.690516, 3.852613], [3.846198, 9.609239, 5.776746], [5.767594, 7.689399, 5.777034], [5.767594, 9.607908, 3.852757], [3.844096, 7.692452, 7.699918], [3.843829, 9.616877, 9.618854], [5.767594, 7.693109, 9.616358], [5.767594, 9.611153, 7.699328], [7.701282, 0.002504, 0.018775], [7.691026, 1.926969, 1.931695], [9.614457, 0.002504, 1.943695], [9.616258, 1.92029, 0.029446], [7.689716, 0.002504, 3.853473], [7.688991, 1.928669, 5.776746], [9.61043, 0.002504, 5.778433], [9.610748, 1.9258, 3.853623], [7.673613, 0.002504, 7.681197], [7.691359, 1.921031, 9.618854], [9.600215, 0.002504, 9.622939], [9.609009, 1.927539, 7.693273], [7.686966, 3.849583, 0.00842], [7.688738, 5.768954, 1.933618], [9.609579, 3.845522, 1.931695], [9.611827, 5.768954, 0.008631], [7.689156, 3.847392, 3.852613], [7.688039, 5.768954, 5.777034], [9.607879, 3.847558, 5.776746], [9.606548, 5.768954, 3.852757], [7.691092, 3.845456, 7.699918], [7.691749, 5.768954, 9.616358], [9.615517, 3.845189, 9.618854], [9.609793, 5.768954, 7.699328], [7.686966, 7.688325, 0.00842], [7.691026, 9.610939, 1.931695], [9.609579, 7.692386, 1.931695], [9.616258, 9.617618, 0.029446], [7.689156, 7.690516, 3.852613], [7.688991, 9.609239, 5.776746], [9.607879, 7.69035, 5.776746], [9.610748, 9.612108, 3.853623], [7.691092, 7.692452, 7.699918], [7.691359, 9.616877, 9.618854], [9.615517, 7.692719, 9.618854], [9.609009, 9.610369, 7.693273]]}, "relaxed_by_dft_angstrom": {"symbols": ["P", "Ir", "Ir", "Ir", "Ir", "Ir", "Ir", "Ir", "Ir", "Ir", "Ir", "Ir", "Ir", "Ir", "Ir", "Ir", "Ir", "Ir", "Ir", "Ir", "Ir", "Ir", "Ir", "Ir", "Ir", "Ir", "Ir", "Ir", "Ir", "Ir", "Ir", "Ir", "Ir", "Ir", "Ir", "Ir", "Ir", "Ir", "Ir", "Ir", "Ir", "Ir", "Ir", "Ir", "Ir", "Ir", "Ir", "Ir", "Ir", "Ir", "Ir", "Ir", "Ir", "Ir", "Ir", "Ir", "Ir", "Ir", "Ir", "Ir", "Ir", "Ir", "Ir", "Ir", "Ir", "Ir", "Ir", "Ir", "Ir", "Ir", "Ir", "Ir", "Ir", "Ir", "Ir", "Ir", "Ir", "Ir", "Ir", "Ir", "Ir", "Ir", "Ir", "Ir", "Ir", "Ir", "Ir", "Ir", "Ir", "Ir", "Ir", "Ir", "Ir", "Ir", "Ir", "Ir", "Ir", "Ir", "Ir", "Ir", "Ir", "Ir", "Ir", "Ir", "Ir", "Ir", "Ir", "Ir"], "cell": [[11.5329, 0.0, 0.0], [0.0, 11.5329, 0.0], [0.0, 0.0, 11.5329]], "positions": [[0.001144, 0.002504, -0.414579], [0.001144, 1.922001, 1.943776], [1.920641, 0.002504, 1.943776], [1.911167, 1.912527, 0.031172], [0.001144, 0.002504, 3.838321], [0.001144, 1.924355, 5.776808], [1.922995, 0.002504, 5.776808], [1.925962, 1.927322, 3.853302], [0.001144, 0.002504, 7.684858], [0.001144, 1.928646, 9.624606], [1.927286, 0.002504, 9.624606], [1.92781, 1.92917, 7.692535], [0.001144, 3.834478, 0.019907], [0.001144, 5.768954, 1.928271], [1.926137, 3.845469, 1.931799], [1.92291, 5.768954, 0.009214], [0.001144, 3.851876, 3.857604], [0.001144, 5.768954, 5.757704], [1.927491, 3.847263, 5.777005], [1.929137, 5.768954, 3.852228], [0.001144, 3.862793, 7.680609], [0.001144, 5.768954, 9.62267], [1.92079, 3.844733, 9.617185], [1.924687, 5.768954, 7.70081], [0.001144, 7.70343, 0.019907], [0.001144, 9.615907, 1.943776], [1.926137, 7.692439, 1.931799], [1.911167, 9.625381, 0.031172], [0.001144, 7.686032, 3.857604], [0.001144, 9.613553, 5.776808], [1.927491, 7.690645, 5.777005], [1.925962, 9.610586, 3.853302], [0.001144, 7.675115, 7.680609], [0.001144, 9.609262, 9.624606], [1.92079, 7.693175, 9.617185], [1.92781, 9.608738, 7.692535], [3.833118, 0.002504, 0.019907], [3.84411, 1.927497, 1.931799], [5.767594, 0.002504, 1.928271], [5.767594, 1.924269, 0.009214], [3.850516, 0.002504, 3.857604], [3.845903, 1.928851, 5.777005], [5.767594, 0.002504, 5.757704], [5.767594, 1.930497, 3.852228], [3.861433, 0.002504, 7.680609], [3.843373, 1.92215, 9.617185], [5.767594, 0.002504, 9.62267], [5.767594, 1.926047, 7.70081], [3.849821, 3.85118, 0.007697], [3.846588, 5.768954, 1.933975], [5.767594, 3.847948, 1.933975], [5.767594, 5.768954, 0.003385], [3.845773, 3.847133, 3.851562], [3.846751, 5.768954, 5.77657], [5.767594, 3.848111, 5.77657], [5.767594, 5.768954, 3.854976], [3.845606, 3.846966, 7.698749], [3.841586, 5.768954, 9.617565], [5.767594, 3.842946, 9.617565], [5.767594, 5.768954, 7.697347], [3.849821, 7.686728, 0.007697], [3.84411, 9.610411, 1.931799], [5.767594, 7.68996, 1.933975], [5.767594, 9.613639, 0.009214], [3.845773, 7.690775, 3.851562], [3.845903, 9.609057, 5.777005], [5.767594, 7.689797, 5.77657], [5.767594, 9.607411, 3.852228], [3.845606, 7.690942, 7.698749], [3.843373, 9.615758, 9.617185], [5.767594, 7.694962, 9.617565], [5.767594, 9.611861, 7.70081], [7.70207, 0.002504, 0.019907], [7.691079, 1.927497, 1.931799], [9.614547, 0.002504, 1.943776], [9.624022, 1.912527, 0.031172], [7.684672, 0.002504, 3.857604], [7.689285, 1.928851, 5.777005], [9.612193, 0.002504, 5.776808], [9.609226, 1.927322, 3.853302], [7.673755, 0.002504, 7.680609], [7.691815, 1.92215, 9.617185], [9.607902, 0.002504, 9.624606], [9.607378, 1.92917, 7.692535], [7.685368, 3.85118, 0.007697], [7.6886, 5.768954, 1.933975], [9.609051, 3.845469, 1.931799], [9.612279, 5.768954, 0.009214], [7.689415, 3.847133, 3.851562], [7.688437, 5.768954, 5.77657], [9.607698, 3.847263, 5.777005], [9.606051, 5.768954, 3.852228], [7.689582, 3.846966, 7.698749], [7.693603, 5.768954, 9.617565], [9.614398, 3.844733, 9.617185], [9.610501, 5.768954, 7.70081], [7.685368, 7.686728, 0.007697], [7.691079, 9.610411, 1.931799], [9.609051, 7.692439, 1.931799], [9.624022, 9.625381, 0.031172], [7.689415, 7.690775, 3.851562], [7.689285, 9.609057, 5.777005], [9.607698, 7.690645, 5.777005], [9.609226, 9.610586, 3.853302], [7.689582, 7.690942, 7.698749], [7.691815, 9.615758, 9.617185], [9.614398, 7.693175, 9.617185], [9.607378, 9.608738, 7.692535]]}}, {"cell": "clean Σ5(210) tilt boundary", "k_mesh": [4, 4, 2], "energy_eV": -1051473.5005912539, "stress_GPa": [[4.3526, 0.0093, -0.1325], [0.0093, 4.9771, -0.5506], [-0.1325, -0.5506, -0.8542]], "total_site_moment_bohr_magnetons": 0.0, "start_made_by": "relaxation in the learned potential PET-OMat", "start_angstrom": {"symbols": ["Ir", "Ir", "Ir", "Ir", "Ir", "Ir", "Ir", "Ir", "Ir", "Ir", "Ir", "Ir", "Ir", "Ir", "Ir", "Ir", "Ir", "Ir", "Ir", "Ir", "Ir", "Ir", "Ir", "Ir", "Ir", "Ir", "Ir", "Ir", "Ir", "Ir", "Ir", "Ir", "Ir", "Ir", "Ir", "Ir", "Ir", "Ir", "Ir", "Ir", "Ir", "Ir", "Ir", "Ir", "Ir", "Ir", "Ir", "Ir", "Ir", "Ir", "Ir", "Ir", "Ir", "Ir", "Ir", "Ir", "Ir", "Ir", "Ir", "Ir", "Ir", "Ir", "Ir", "Ir", "Ir", "Ir", "Ir", "Ir", "Ir", "Ir", "Ir", "Ir", "Ir", "Ir", "Ir", "Ir", "Ir", "Ir", "Ir", "Ir", "Ir", "Ir", "Ir", "Ir", "Ir", "Ir", "Ir", "Ir"], "cell": [[7.6886, 0.0, 0.0], [0.0, 8.596116, 0.0], [1.890114, -0.787977, 19.69206]], "positions": [[5.745089, 3.503248, 15.555771], [5.747424, 0.955729, 16.19717], [3.823644, 2.66085, 17.117439], [3.823365, 0.11737, 18.029207], [5.74536, 1.806899, 18.804414], [9.588914, -0.77176, 19.70333], [1.931605, 1.735617, 0.910186], [3.853599, 3.425146, 1.685393], [3.85332, 0.881667, 2.597161], [1.929541, 2.586787, 3.51743], [1.931875, 0.039269, 4.158829], [3.830864, 1.742707, 14.346239], [5.760221, 3.463011, 13.145209], [1.914911, 0.926556, 12.472252], [3.837182, 2.613787, 11.614304], [3.838353, 0.076797, 10.681749], [1.916332, 1.771258, 9.8573], [3.838612, 3.46572, 9.032851], [3.839782, 0.92873, 8.100296], [5.762053, 2.61596, 7.242348], [1.916743, 0.079505, 6.569391], [3.8461, 1.79981, 5.368361], [7.667239, 7.801306, 15.555771], [7.669574, 5.253787, 16.19717], [5.745794, 6.958908, 17.117439], [5.745515, 4.415428, 18.029207], [7.66751, 6.104957, 18.804414], [3.822464, 3.526299, 19.70333], [3.853755, 6.033675, 0.910186], [5.775749, 7.723204, 1.685393], [5.77547, 5.179725, 2.597161], [3.851691, 6.884845, 3.51743], [3.854025, 4.337327, 4.158829], [5.753014, 6.040765, 14.346239], [7.682371, 7.761069, 13.145209], [3.837061, 5.224614, 12.472252], [5.759332, 6.911845, 11.614304], [5.760503, 4.374855, 10.681749], [3.838482, 6.069316, 9.8573], [5.760762, 7.763778, 9.032851], [5.761932, 5.226788, 8.100296], [7.684203, 6.914018, 7.242348], [3.838893, 4.377563, 6.569391], [5.76825, 6.097868, 5.368361], [1.900789, 3.503248, 15.555771], [1.903124, 0.955729, 16.19717], [7.667944, 2.66085, 17.117439], [7.667665, 0.11737, 18.029207], [1.90106, 1.806899, 18.804414], [5.744614, -0.77176, 19.70333], [5.775905, 1.735617, 0.910186], [7.697899, 3.425146, 1.685393], [7.69762, 0.881667, 2.597161], [5.773841, 2.586787, 3.51743], [5.776175, 0.039269, 4.158829], [7.675164, 1.742707, 14.346239], [1.915921, 3.463011, 13.145209], [5.759211, 0.926556, 12.472252], [7.681482, 2.613787, 11.614304], [7.682653, 0.076797, 10.681749], [5.760632, 1.771258, 9.8573], [7.682912, 3.46572, 9.032851], [7.684082, 0.92873, 8.100296], [1.917753, 2.61596, 7.242348], [5.761043, 0.079505, 6.569391], [7.6904, 1.79981, 5.368361], [3.822939, 7.801306, 15.555771], [3.825274, 5.253787, 16.19717], [1.901494, 6.958908, 17.117439], [1.901215, 4.415428, 18.029207], [3.82321, 6.104957, 18.804414], [7.666764, 3.526299, 19.70333], [7.698055, 6.033675, 0.910186], [1.931449, 7.723204, 1.685393], [1.93117, 5.179725, 2.597161], [7.695991, 6.884845, 3.51743], [7.698325, 4.337327, 4.158829], [1.908714, 6.040765, 14.346239], [3.838071, 7.761069, 13.145209], [7.681361, 5.224614, 12.472252], [1.915032, 6.911845, 11.614304], [1.916203, 4.374855, 10.681749], [7.682782, 6.069316, 9.8573], [1.916462, 7.763778, 9.032851], [1.917632, 5.226788, 8.100296], [3.839903, 6.914018, 7.242348], [7.683193, 4.377563, 6.569391], [1.92395, 6.097868, 5.368361]]}, "relaxed_by_dft_angstrom": {"symbols": ["Ir", "Ir", "Ir", "Ir", "Ir", "Ir", "Ir", "Ir", "Ir", "Ir", "Ir", "Ir", "Ir", "Ir", "Ir", "Ir", "Ir", "Ir", "Ir", "Ir", "Ir", "Ir", "Ir", "Ir", "Ir", "Ir", "Ir", "Ir", "Ir", "Ir", "Ir", "Ir", "Ir", "Ir", "Ir", "Ir", "Ir", "Ir", "Ir", "Ir", "Ir", "Ir", "Ir", "Ir", "Ir", "Ir", "Ir", "Ir", "Ir", "Ir", "Ir", "Ir", "Ir", "Ir", "Ir", "Ir", "Ir", "Ir", "Ir", "Ir", "Ir", "Ir", "Ir", "Ir", "Ir", "Ir", "Ir", "Ir", "Ir", "Ir", "Ir", "Ir", "Ir", "Ir", "Ir", "Ir", "Ir", "Ir", "Ir", "Ir", "Ir", "Ir", "Ir", "Ir", "Ir", "Ir", "Ir", "Ir"], "cell": [[7.6886, 0.0, 0.0], [0.0, 8.596116, 0.0], [1.890114, -0.787977, 19.69206]], "positions": [[5.74507, 3.507151, 15.552543], [5.747005, 0.956034, 16.211395], [3.823816, 2.675228, 17.130633], [3.823173, 0.119091, 18.03017], [5.745044, 1.812595, 18.803664], [9.588914, -0.771759, 19.70333], [1.93192, 1.729922, 0.910936], [3.853791, 3.423425, 1.68443], [3.853148, 0.867288, 2.583967], [1.929959, 2.586482, 3.503205], [1.931894, 0.035366, 4.162057], [3.831095, 1.735178, 14.336162], [5.760134, 3.450643, 13.148311], [1.9144, 0.919624, 12.457436], [3.837119, 2.622709, 11.604818], [3.838188, 0.066675, 10.683471], [1.916332, 1.771258, 9.8573], [3.838776, 3.475842, 9.031129], [3.839846, 0.919807, 8.109782], [5.762564, 2.622892, 7.257164], [1.91683, 0.091873, 6.566289], [3.84587, 1.807338, 5.378438], [7.66722, 7.805209, 15.552543], [7.669155, 5.254092, 16.211395], [5.745966, 6.973286, 17.130633], [5.745323, 4.417149, 18.03017], [7.667194, 6.110653, 18.803664], [3.822464, 3.526299, 19.70333], [3.85407, 6.02798, 0.910936], [5.775941, 7.721483, 1.68443], [5.775298, 5.165346, 2.583967], [3.852109, 6.88454, 3.503205], [3.854044, 4.333424, 4.162057], [5.753245, 6.033236, 14.336162], [7.682284, 7.748701, 13.148311], [3.83655, 5.217682, 12.457436], [5.759269, 6.920767, 11.604818], [5.760338, 4.364733, 10.683471], [3.838482, 6.069316, 9.8573], [5.760926, 7.7739, 9.031129], [5.761996, 5.217865, 8.109782], [7.684714, 6.92095, 7.257164], [3.83898, 4.389931, 6.566289], [5.76802, 6.105396, 5.378438], [1.90077, 3.507151, 15.552543], [1.902705, 0.956034, 16.211395], [7.668116, 2.675228, 17.130633], [7.667473, 0.119091, 18.03017], [1.900744, 1.812595, 18.803664], [5.744614, -0.771759, 19.70333], [5.77622, 1.729922, 0.910936], [7.698091, 3.423425, 1.68443], [7.697448, 0.867288, 2.583967], [5.774259, 2.586482, 3.503205], [5.776194, 0.035366, 4.162057], [7.675395, 1.735178, 14.336162], [1.915834, 3.450643, 13.148311], [5.7587, 0.919624, 12.457436], [7.681419, 2.622709, 11.604818], [7.682488, 0.066675, 10.683471], [5.760632, 1.771258, 9.8573], [7.683076, 3.475842, 9.031129], [7.684146, 0.919807, 8.109782], [1.918264, 2.622892, 7.257164], [5.76113, 0.091873, 6.566289], [7.69017, 1.807338, 5.378438], [3.82292, 7.805209, 15.552543], [3.824855, 5.254092, 16.211395], [1.901666, 6.973286, 17.130633], [1.901023, 4.417149, 18.03017], [3.822894, 6.110653, 18.803664], [7.666764, 3.526299, 19.70333], [7.69837, 6.02798, 0.910936], [1.931641, 7.721483, 1.68443], [1.930998, 5.165346, 2.583967], [7.696409, 6.88454, 3.503205], [7.698344, 4.333424, 4.162057], [1.908945, 6.033236, 14.336162], [3.837984, 7.748701, 13.148311], [7.68085, 5.217682, 12.457436], [1.914969, 6.920767, 11.604818], [1.916038, 4.364733, 10.683471], [7.682782, 6.069316, 9.8573], [1.916626, 7.7739, 9.031129], [1.917696, 5.217865, 8.109782], [3.840414, 6.92095, 7.257164], [7.68328, 4.389931, 6.566289], [1.92372, 6.105396, 5.378438]]}}, {"cell": "Σ5(210) tilt boundary with one P", "site": "in place of one Ir, 0.3 Å from site 2, 5 neighbours at 2.28–2.49 Å and the next at 2.86", "energy_from_the_grain_eV": -2.243, "k_mesh": [4, 4, 2], "energy_eV": -1040284.900465151, "stress_GPa": [[4.5324, 0.0099, -0.1366], [0.0099, 4.5306, -0.3212], [-0.1366, -0.3212, 1.3879]], "total_site_moment_bohr_magnetons": 0.0, "start_made_by": "relaxation in the learned potential PET-OMat", "start_angstrom": {"symbols": ["Ir", "Ir", "Ir", "Ir", "Ir", "Ir", "Ir", "Ir", "Ir", "Ir", "Ir", "Ir", "Ir", "Ir", "Ir", "Ir", "Ir", "Ir", "Ir", "Ir", "Ir", "Ir", "Ir", "Ir", "Ir", "Ir", "Ir", "Ir", "Ir", "Ir", "Ir", "Ir", "Ir", "Ir", "Ir", "Ir", "Ir", "Ir", "Ir", "Ir", "Ir", "Ir", "Ir", "Ir", "Ir", "Ir", "Ir", "Ir", "Ir", "Ir", "Ir", "Ir", "Ir", "Ir", "Ir", "Ir", "Ir", "Ir", "Ir", "Ir", "Ir", "Ir", "Ir", "Ir", "Ir", "Ir", "Ir", "Ir", "Ir", "Ir", "Ir", "Ir", "Ir", "Ir", "Ir", "Ir", "Ir", "Ir", "P", "Ir", "Ir", "Ir", "Ir", "Ir", "Ir", "Ir", "Ir", "Ir"], "cell": [[7.6886, 0.0, 0.0], [0.0, 8.596116, 0.0], [1.890114, -0.787977, 19.69206]], "positions": [[5.750516, 3.471749, 15.566075], [5.736497, 0.923846, 16.188843], [3.826298, 2.643646, 17.130131], [3.826031, 0.070919, 17.964982], [5.746128, 1.779022, 18.793155], [9.59299, -0.795353, 19.689661], [1.93505, 1.697753, 0.883207], [3.855497, 3.397451, 1.683011], [3.855218, 0.842708, 2.580552], [1.936247, 2.563212, 3.489667], [1.933806, 0.010555, 4.168474], [3.829168, 1.806009, 14.365553], [5.764295, 3.501487, 13.163217], [1.880059, 0.984948, 12.487055], [3.834117, 2.631842, 11.64379], [3.835446, 0.104887, 10.765462], [1.917836, 1.805504, 9.876809], [3.836301, 3.514829, 9.055921], [3.836934, 0.956781, 8.126237], [5.763287, 2.653482, 7.275206], [1.915293, 0.124364, 6.581235], [3.842113, 1.818842, 5.427245], [7.669386, 7.767006, 15.569043], [7.671303, 5.223919, 16.229467], [5.718132, 6.955013, 17.088282], [5.745891, 4.390955, 18.025658], [7.67039, 6.095956, 18.785192], [3.8244, 3.499753, 19.704407], [3.863031, 6.005091, 0.901057], [5.77914, 7.700987, 1.681017], [5.777468, 5.143407, 2.585721], [3.85553, 6.867746, 3.505223], [3.855303, 4.310505, 4.172507], [5.80492, 5.983776, 14.39849], [7.678903, 7.821109, 13.177902], [3.834027, 5.222814, 12.489395], [5.727034, 6.977044, 11.708769], [5.765093, 4.400919, 10.704832], [3.835323, 6.109117, 9.899466], [5.753834, 7.818025, 9.065628], [5.763212, 5.259294, 8.140748], [7.682068, 6.95936, 7.269215], [3.835976, 4.4323, 6.586572], [5.765162, 6.11783, 5.403284], [1.900865, 3.471305, 15.565883], [1.917473, 0.92399, 16.188855], [7.670249, 2.644852, 17.133251], [7.669911, 0.096185, 18.024165], [1.905051, 1.77857, 18.792126], [5.745222, -0.79573, 19.689976], [5.778754, 1.703692, 0.908582], [7.702023, 3.396489, 1.680798], [7.700778, 0.845203, 2.582207], [5.773484, 2.568626, 3.511088], [5.780063, 0.013636, 4.170019], [7.673436, 1.754039, 14.382217], [1.904896, 3.50223, 13.1633], [5.787529, 0.984998, 12.487197], [7.679105, 2.689705, 11.597505], [7.679505, 0.096663, 10.703102], [5.753066, 1.805339, 9.876913], [7.679857, 3.513255, 9.036098], [7.681601, 0.94757, 8.128637], [1.912252, 2.653601, 7.273464], [5.75596, 0.123507, 6.582067], [7.68905, 1.81654, 5.392422], [3.827321, 7.797609, 15.245366], [3.827335, 5.243392, 16.199408], [1.934919, 6.954736, 17.08649], [1.905714, 4.390869, 18.025013], [3.82516, 6.089069, 18.784803], [7.669375, 3.501284, 19.705185], [7.694941, 6.00447, 0.90089], [1.933945, 7.697345, 1.675263], [1.934118, 5.145842, 2.582036], [7.698197, 6.865941, 3.502812], [7.702843, 4.306618, 4.167539], [1.851649, 5.984176, 14.399921], [3.834779, 7.628783, 12.969854], [7.677867, 5.270852, 12.479109], [1.942036, 6.977074, 11.708221], [1.906245, 4.400262, 10.704584], [7.680631, 6.102504, 9.858548], [1.918159, 7.818335, 9.064201], [1.911286, 5.258938, 8.140594], [3.837787, 6.952148, 7.292467], [7.679752, 4.435101, 6.577353], [1.922004, 6.115906, 5.39883]]}, "relaxed_by_dft_angstrom": {"symbols": ["Ir", "Ir", "Ir", "Ir", "Ir", "Ir", "Ir", "Ir", "Ir", "Ir", "Ir", "Ir", "Ir", "Ir", "Ir", "Ir", "Ir", "Ir", "Ir", "Ir", "Ir", "Ir", "Ir", "Ir", "Ir", "Ir", "Ir", "Ir", "Ir", "Ir", "Ir", "Ir", "Ir", "Ir", "Ir", "Ir", "Ir", "Ir", "Ir", "Ir", "Ir", "Ir", "Ir", "Ir", "Ir", "Ir", "Ir", "Ir", "Ir", "Ir", "Ir", "Ir", "Ir", "Ir", "Ir", "Ir", "Ir", "Ir", "Ir", "Ir", "Ir", "Ir", "Ir", "Ir", "Ir", "Ir", "Ir", "Ir", "Ir", "Ir", "Ir", "Ir", "Ir", "Ir", "Ir", "Ir", "Ir", "Ir", "P", "Ir", "Ir", "Ir", "Ir", "Ir", "Ir", "Ir", "Ir", "Ir"], "cell": [[7.6886, 0.0, 0.0], [0.0, 8.596116, 0.0], [1.890114, -0.787977, 19.69206]], "positions": [[5.75022, 3.470446, 15.569407], [5.733828, 0.928225, 16.184577], [3.825096, 2.644281, 17.1285], [3.824814, 0.069789, 17.967392], [5.743132, 1.776314, 18.791203], [9.592749, -0.797144, 19.687903], [1.933559, 1.697026, 0.888293], [3.85513, 3.395411, 1.680914], [3.854551, 0.841867, 2.579777], [1.932025, 2.562193, 3.491929], [1.933962, 0.007276, 4.168308], [3.830317, 1.810424, 14.36696], [5.768027, 3.508169, 13.162587], [1.873282, 0.991589, 12.488295], [3.835323, 2.628447, 11.634303], [3.836048, 0.103735, 10.766648], [1.920824, 1.810924, 9.879738], [3.837594, 3.512119, 9.051004], [3.838119, 0.955645, 8.130885], [5.760974, 2.658079, 7.272957], [1.918185, 0.130866, 6.580341], [3.841302, 1.818717, 5.426007], [7.669099, 7.777105, 15.56934], [7.670778, 5.222406, 16.217149], [5.720972, 6.949065, 17.08319], [5.746321, 4.389033, 18.026678], [7.669008, 6.092212, 18.784465], [3.823695, 3.496108, 19.704729], [3.862138, 6.002779, 0.898482], [5.777201, 7.697894, 1.677805], [5.776267, 5.142548, 2.588441], [3.853971, 6.865259, 3.503506], [3.853994, 4.30709, 4.172193], [5.807616, 5.992305, 14.414416], [7.680751, 7.820472, 13.180921], [3.834644, 5.228433, 12.4902], [5.727551, 6.978261, 11.699624], [5.765812, 4.402718, 10.703496], [3.836679, 6.114631, 9.890122], [5.758336, 7.824625, 9.058964], [5.764869, 5.261384, 8.138445], [7.682894, 6.962228, 7.266561], [3.837066, 4.436769, 6.586876], [5.763332, 6.123009, 5.41232], [1.899562, 3.469893, 15.569465], [1.918188, 0.92775, 16.184837], [7.66958, 2.645141, 17.132395], [7.668869, 0.094296, 18.024501], [1.906173, 1.776197, 18.790765], [5.74363, -0.797524, 19.688017], [5.777828, 1.699844, 0.905754], [7.699992, 3.394038, 1.678544], [7.69893, 0.843599, 2.582009], [5.775003, 2.567201, 3.508687], [5.778336, 0.011002, 4.170694], [7.673878, 1.751261, 14.395016], [1.904174, 3.50864, 13.162638], [5.796435, 0.991379, 12.487973], [7.679845, 2.681402, 11.608896], [7.680868, 0.096447, 10.704855], [5.7524, 1.81065, 9.879919], [7.681293, 3.514588, 9.036738], [7.682428, 0.950461, 8.129725], [1.916857, 2.658149, 7.273662], [5.756073, 0.129794, 6.581378], [7.690088, 1.817083, 5.402199], [3.826905, 7.79356, 15.247368], [3.826083, 5.23839, 16.206342], [1.929729, 6.9489, 17.082616], [1.903361, 4.389475, 18.026834], [3.824335, 6.088267, 18.782094], [7.668027, 3.497806, 19.7084], [7.693491, 6.002117, 0.899477], [1.933115, 7.69631, 1.672234], [1.932804, 5.145691, 2.580999], [7.696409, 6.865029, 3.50556], [7.702137, 4.306485, 4.167517], [1.85001, 5.992261, 14.415185], [3.836705, 7.569087, 12.980585], [7.679026, 5.276901, 12.47559], [1.94378, 6.978862, 11.698814], [1.907084, 4.402389, 10.703299], [7.681146, 6.105552, 9.853589], [1.915817, 7.824872, 9.058089], [1.911769, 5.26213, 8.138005], [3.83907, 6.956151, 7.282383], [7.682065, 4.431848, 6.574424], [1.925495, 6.121818, 5.4118]]}}, {"cell": "Σ5(210) tilt boundary with one P", "site": "in place of one Ir, 0.5 Å from site 1, 7 neighbours at 2.30–2.68 Å and the next at 3.15", "energy_from_the_grain_eV": -2.201, "k_mesh": [4, 4, 2], "energy_eV": -1040284.8649061832, "stress_GPa": [[4.6141, 0.0087, -0.1438], [0.0087, 4.3569, -0.4252], [-0.1438, -0.4252, 1.194]], "total_site_moment_bohr_magnetons": 0.0, "start_made_by": "relaxation in the learned potential PET-OMat", "start_angstrom": {"symbols": ["Ir", "Ir", "Ir", "Ir", "Ir", "Ir", "Ir", "Ir", "Ir", "Ir", "Ir", "Ir", "Ir", "Ir", "Ir", "Ir", "Ir", "Ir", "Ir", "Ir", "Ir", "Ir", "P", "Ir", "Ir", "Ir", "Ir", "Ir", "Ir", "Ir", "Ir", "Ir", "Ir", "Ir", "Ir", "Ir", "Ir", "Ir", "Ir", "Ir", "Ir", "Ir", "Ir", "Ir", "Ir", "Ir", "Ir", "Ir", "Ir", "Ir", "Ir", "Ir", "Ir", "Ir", "Ir", "Ir", "Ir", "Ir", "Ir", "Ir", "Ir", "Ir", "Ir", "Ir", "Ir", "Ir", "Ir", "Ir", "Ir", "Ir", "Ir", "Ir", "Ir", "Ir", "Ir", "Ir", "Ir", "Ir", "Ir", "Ir", "Ir", "Ir", "Ir", "Ir", "Ir", "Ir", "Ir", "Ir"], "cell": [[7.6886, 0.0, 0.0], [0.0, 8.596116, 0.0], [1.890114, -0.787977, 19.69206]], "positions": [[5.726908, 3.549537, 15.552112], [5.728806, 0.994449, 16.201678], [3.825287, 2.755124, 17.169516], [3.825571, 0.174082, 18.013853], [5.743885, 1.859827, 18.812703], [9.585539, -0.72077, 19.68198], [1.933895, 1.776152, 0.901454], [3.857404, 3.475768, 1.690367], [3.853871, 0.909283, 2.583769], [1.930328, 2.629434, 3.503582], [1.93384, 0.090374, 4.167401], [3.830741, 1.729263, 14.311323], [5.756392, 3.383311, 13.152452], [1.917472, 0.860459, 12.479266], [3.834702, 2.565727, 11.617084], [3.835716, 0.010829, 10.699732], [1.913869, 1.708454, 9.875516], [3.836088, 3.417939, 9.044745], [3.837663, 0.86118, 8.122434], [5.761728, 2.569328, 7.273427], [1.905714, 0.027037, 6.577509], [3.848091, 1.80656, 5.354071], [7.670848, 8.257975, 15.637623], [7.670047, 5.23366, 16.227646], [5.812793, 7.005609, 17.006431], [5.741188, 4.467574, 18.022259], [7.668964, 6.159464, 18.760959], [3.824249, 3.575043, 19.711361], [3.844723, 6.091269, 0.888346], [5.777957, 7.771057, 1.673221], [5.777368, 5.216605, 2.572754], [3.854226, 6.927378, 3.498804], [3.856293, 4.390697, 4.16343], [5.722622, 5.96795, 14.306669], [7.678183, 7.670214, 13.411444], [3.834245, 5.162389, 12.461669], [5.781247, 6.868452, 11.660232], [5.760359, 4.3054, 10.7021], [3.836091, 6.018129, 9.883395], [5.76145, 7.718066, 9.059006], [5.755326, 5.163256, 8.13614], [7.681681, 6.867934, 7.279723], [3.835946, 4.329528, 6.572723], [5.767916, 6.104753, 5.362543], [1.921499, 3.549787, 15.552497], [1.925971, 0.994522, 16.202844], [7.669681, 2.727131, 17.125689], [7.66967, 0.164758, 18.011818], [1.905754, 1.860085, 18.813118], [5.752156, -0.720352, 19.681778], [5.778245, 1.783838, 0.910607], [7.698359, 3.475497, 1.691492], [7.700491, 0.907946, 2.582809], [5.777794, 2.625833, 3.491898], [5.777402, 0.084446, 4.164037], [7.675664, 1.764556, 14.304479], [1.91382, 3.382849, 13.152652], [5.750744, 0.861074, 12.478908], [7.679065, 2.556336, 11.615314], [7.679534, -0.021767, 10.766656], [5.758053, 1.708817, 9.875289], [7.68094, 3.41473, 9.044958], [7.681596, 0.848294, 8.161995], [1.91411, 2.568551, 7.27501], [5.766061, 0.029489, 6.575637], [7.689647, 1.802125, 5.37145], [3.824573, 7.849876, 15.542726], [3.826868, 5.295164, 16.198619], [1.838455, 7.006214, 17.007205], [1.909738, 4.467579, 18.022419], [3.825144, 6.172164, 18.793451], [7.668555, 3.572767, 19.696828], [7.711923, 6.091444, 0.888478], [1.934075, 7.782906, 1.682848], [1.932756, 5.213544, 2.583886], [7.698161, 6.927884, 3.499538], [7.699425, 4.391364, 4.164625], [1.93996, 5.966619, 14.306711], [3.834965, 7.683407, 13.151199], [7.678536, 5.175065, 12.497876], [1.888199, 6.868219, 11.661217], [1.911014, 4.30561, 10.702438], [7.680216, 6.013395, 9.884619], [1.911211, 7.717796, 9.060723], [1.919811, 5.163751, 8.135749], [3.838571, 6.874018, 7.27381], [7.680209, 4.329367, 6.574665], [1.924972, 6.103401, 5.370816]]}, "relaxed_by_dft_angstrom": {"symbols": ["Ir", "Ir", "Ir", "Ir", "Ir", "Ir", "Ir", "Ir", "Ir", "Ir", "Ir", "Ir", "Ir", "Ir", "Ir", "Ir", "Ir", "Ir", "Ir", "Ir", "Ir", "Ir", "P", "Ir", "Ir", "Ir", "Ir", "Ir", "Ir", "Ir", "Ir", "Ir", "Ir", "Ir", "Ir", "Ir", "Ir", "Ir", "Ir", "Ir", "Ir", "Ir", "Ir", "Ir", "Ir", "Ir", "Ir", "Ir", "Ir", "Ir", "Ir", "Ir", "Ir", "Ir", "Ir", "Ir", "Ir", "Ir", "Ir", "Ir", "Ir", "Ir", "Ir", "Ir", "Ir", "Ir", "Ir", "Ir", "Ir", "Ir", "Ir", "Ir", "Ir", "Ir", "Ir", "Ir", "Ir", "Ir", "Ir", "Ir", "Ir", "Ir", "Ir", "Ir", "Ir", "Ir", "Ir", "Ir"], "cell": [[7.6886, 0.0, 0.0], [0.0, 8.596116, 0.0], [1.890114, -0.787977, 19.69206]], "positions": [[5.725803, 3.553737, 15.55568], [5.725781, 0.990296, 16.193388], [3.824143, 2.747413, 17.15645], [3.823813, 0.171167, 18.011384], [5.741373, 1.860319, 18.815588], [9.584557, -0.717839, 19.680631], [1.932688, 1.78279, 0.899099], [3.856533, 3.47905, 1.694969], [3.853028, 0.912852, 2.584753], [1.930788, 2.629654, 3.500587], [1.932033, 0.096163, 4.167405], [3.832478, 1.708193, 14.29839], [5.754904, 3.384639, 13.154111], [1.918061, 0.865358, 12.471241], [3.83603, 2.564722, 11.618708], [3.837298, 0.007508, 10.69685], [1.914573, 1.707089, 9.87347], [3.83751, 3.411052, 9.04512], [3.838378, 0.857127, 8.125999], [5.763633, 2.566628, 7.270599], [1.910613, 0.017733, 6.578571], [3.848619, 1.800251, 5.351347], [7.669588, 8.311037, 15.613409], [7.669254, 5.228238, 16.238541], [5.809788, 6.996161, 17.018653], [5.744622, 4.467142, 18.026633], [7.668061, 6.160422, 18.773994], [3.823377, 3.572586, 19.714034], [3.840795, 6.095096, 0.891584], [5.776274, 7.778483, 1.680673], [5.776266, 5.220621, 2.572226], [3.854523, 6.931012, 3.495032], [3.85301, 4.400453, 4.165614], [5.719533, 5.973887, 14.312876], [7.678794, 7.669066, 13.405774], [3.835113, 5.163553, 12.470114], [5.780452, 6.86181, 11.668366], [5.759297, 4.305595, 10.703818], [3.836635, 6.013684, 9.880976], [5.762847, 7.71055, 9.062616], [5.754909, 5.160913, 8.14059], [7.683711, 6.86429, 7.277325], [3.840052, 4.320181, 6.572241], [5.770596, 6.104387, 5.356255], [1.921465, 3.553563, 15.555791], [1.926112, 0.990491, 16.193331], [7.668932, 2.73401, 17.137946], [7.668448, 0.164689, 18.001479], [1.905883, 1.860295, 18.816296], [5.750604, -0.717648, 19.680231], [5.776776, 1.78624, 0.906293], [7.69631, 3.478235, 1.695947], [7.698317, 0.912809, 2.585484], [5.774257, 2.631016, 3.493404], [5.776582, 0.096246, 4.167163], [7.676536, 1.760313, 14.292721], [1.918436, 3.384794, 13.154156], [5.753474, 0.865191, 12.471721], [7.680619, 2.557944, 11.622289], [7.680769, -0.021108, 10.760332], [5.760238, 1.706995, 9.872931], [7.6821, 3.408672, 9.046872], [7.68305, 0.847153, 8.157007], [1.915145, 2.567449, 7.269735], [5.764484, 0.018516, 6.577768], [7.691725, 1.79904, 5.354611], [3.824428, 7.836461, 15.541928], [3.825816, 5.29407, 16.206916], [1.839617, 6.996259, 17.019087], [1.90318, 4.466995, 18.02663], [3.823412, 6.168993, 18.798098], [7.66704, 3.56957, 19.702574], [7.712939, 6.094873, 0.891509], [1.932344, 7.787788, 1.685076], [1.930761, 5.217875, 2.590588], [7.694342, 6.930846, 3.49462], [7.699513, 4.400899, 4.167318], [1.944416, 5.973797, 14.312358], [3.836402, 7.698962, 13.149019], [7.679868, 5.171853, 12.493374], [1.89073, 6.862636, 11.669339], [1.91455, 4.305633, 10.704032], [7.68198, 6.011656, 9.88403], [1.912147, 7.710036, 9.062812], [1.922318, 5.160457, 8.138949], [3.839687, 6.870538, 7.267525], [7.67908, 4.321175, 6.575564], [1.925855, 6.104502, 5.355296]]}}, {"cell": "Σ5(210) tilt boundary with one P", "site": "interstitial, 7 neighbours at 2.25–2.46 Å and the next at 2.91", "energy_from_the_grain_eV": -2.047, "k_mesh": [4, 4, 2], "energy_eV": -1052233.3689047184, "stress_GPa": [[2.2134, 0.0061, -0.1339], [0.0061, 2.8888, -0.2626], [-0.1339, -0.2626, -4.3097]], "total_site_moment_bohr_magnetons": 0.0, "start_made_by": "relaxation in the learned potential PET-OMat", "start_angstrom": {"symbols": ["Ir", "Ir", "Ir", "Ir", "Ir", "Ir", "Ir", "Ir", "Ir", "Ir", "Ir", "Ir", "Ir", "Ir", "Ir", "Ir", "Ir", "Ir", "Ir", "Ir", "Ir", "Ir", "Ir", "Ir", "Ir", "Ir", "Ir", "Ir", "Ir", "Ir", "Ir", "Ir", "Ir", "Ir", "Ir", "Ir", "Ir", "Ir", "Ir", "Ir", "Ir", "Ir", "Ir", "Ir", "Ir", "Ir", "Ir", "Ir", "Ir", "Ir", "Ir", "Ir", "Ir", "Ir", "Ir", "Ir", "Ir", "Ir", "Ir", "Ir", "Ir", "Ir", "Ir", "Ir", "Ir", "Ir", "Ir", "Ir", "Ir", "Ir", "Ir", "Ir", "Ir", "Ir", "Ir", "Ir", "Ir", "Ir", "Ir", "Ir", "Ir", "Ir", "Ir", "Ir", "Ir", "Ir", "Ir", "Ir", "P"], "cell": [[7.6886, 0.0, 0.0], [0.0, 8.596116, 0.0], [1.890114, -0.787977, 19.69206]], "positions": [[5.740549, 3.457377, 15.555754], [5.741992, 0.920485, 16.209741], [3.817709, 2.635864, 17.11987], [3.817664, 0.079781, 18.014566], [5.740732, 1.772339, 18.79076], [9.58406, -0.811942, 19.683084], [1.938857, 1.694032, 0.885632], [3.849397, 3.386655, 1.667617], [3.848912, 0.836431, 2.527243], [1.920772, 2.566902, 3.472023], [1.839524, 0.000184, 4.147142], [3.824016, 1.740971, 14.3616], [5.754758, 3.503712, 13.163712], [1.906367, 0.959673, 12.487097], [3.829812, 2.668197, 11.632092], [3.830333, 0.115993, 10.71141], [1.914424, 1.823507, 9.899611], [3.830943, 3.53361, 9.058694], [3.831806, 0.981335, 8.177672], [5.765454, 2.692494, 7.309366], [1.848598, 0.176725, 6.616657], [3.834397, 1.844423, 5.440361], [7.660862, 7.760079, 15.558395], [7.665525, 5.218921, 16.205657], [5.741334, 6.934438, 17.123817], [5.740664, 4.371239, 18.000008], [7.663884, 6.067133, 18.791907], [3.816249, 3.486424, 19.687329], [3.849918, 5.978646, 0.854818], [5.772066, 7.681719, 1.65222], [5.762266, 5.121592, 2.559565], [3.847391, 6.823741, 3.447977], [3.851052, 4.276311, 4.164769], [5.745933, 6.03985, 14.362841], [7.674041, 7.796577, 13.165843], [3.828964, 5.252872, 12.511274], [5.75234, 6.963095, 11.625223], [5.752969, 4.414855, 10.707313], [3.830335, 6.106823, 9.929413], [5.752843, 7.820088, 9.06909], [5.744078, 5.256978, 8.143275], [7.675186, 6.962588, 7.29658], [3.831181, 4.431757, 6.575925], [5.854393, 6.002222, 5.353478], [1.896045, 3.46284, 15.556621], [1.898473, 0.921407, 16.210164], [7.665059, 2.635594, 17.119394], [7.664015, 0.079905, 18.014195], [1.896102, 1.770485, 18.793926], [5.739932, -0.813789, 19.682695], [5.760064, 1.694146, 0.885265], [7.693255, 3.38993, 1.671578], [7.692384, 0.852002, 2.496597], [5.774415, 2.564332, 3.472612], [5.861096, -0.003487, 4.147281], [7.667049, 1.740777, 14.360939], [1.905376, 3.501395, 13.16484], [5.751443, 0.960054, 12.486565], [7.673954, 2.665565, 11.629047], [7.674867, 0.11479, 10.711526], [5.747707, 1.823027, 9.899118], [7.67552, 3.535292, 9.056327], [7.67781, 0.988768, 8.198881], [1.899576, 2.690366, 7.306794], [5.815281, 0.180365, 6.616496], [7.682235, 1.746334, 5.363254], [3.820122, 7.760716, 15.557453], [3.819223, 5.218887, 16.207654], [1.897093, 6.933512, 17.116877], [1.896691, 4.374987, 18.017989], [3.817299, 6.067327, 18.792426], [7.663179, 3.486855, 19.686775], [7.694025, 5.984266, 0.8899], [1.927207, 7.681386, 1.652559], [1.935117, 5.120109, 2.558999], [7.693763, 6.835938, 3.456406], [7.693568, 4.283885, 4.160695], [1.901071, 6.039823, 14.361646], [3.830345, 7.797544, 13.164704], [7.673161, 5.256945, 12.47941], [1.907064, 6.962545, 11.626435], [1.908018, 4.414028, 10.708918], [7.675039, 6.117566, 9.886618], [1.908728, 7.819767, 9.070679], [1.920202, 5.257179, 8.144347], [3.830337, 6.957995, 7.308944], [7.676536, 4.440929, 6.596143], [1.822993, 6.010852, 5.371179], [3.845508, 8.076524, 5.340396]]}, "relaxed_by_dft_angstrom": {"symbols": ["Ir", "Ir", "Ir", "Ir", "Ir", "Ir", "Ir", "Ir", "Ir", "Ir", "Ir", "Ir", "Ir", "Ir", "Ir", "Ir", "Ir", "Ir", "Ir", "Ir", "Ir", "Ir", "Ir", "Ir", "Ir", "Ir", "Ir", "Ir", "Ir", "Ir", "Ir", "Ir", "Ir", "Ir", "Ir", "Ir", "Ir", "Ir", "Ir", "Ir", "Ir", "Ir", "Ir", "Ir", "Ir", "Ir", "Ir", "Ir", "Ir", "Ir", "Ir", "Ir", "Ir", "Ir", "Ir", "Ir", "Ir", "Ir", "Ir", "Ir", "Ir", "Ir", "Ir", "Ir", "Ir", "Ir", "Ir", "Ir", "Ir", "Ir", "Ir", "Ir", "Ir", "Ir", "Ir", "Ir", "Ir", "Ir", "Ir", "Ir", "Ir", "Ir", "Ir", "Ir", "Ir", "Ir", "Ir", "Ir", "P"], "cell": [[7.6886, 0.0, 0.0], [0.0, 8.596116, 0.0], [1.890114, -0.787977, 19.69206]], "positions": [[5.73908, 3.451644, 15.557456], [5.740532, 0.918248, 16.208765], [3.816229, 2.63605, 17.119802], [3.815777, 0.078175, 18.014176], [5.739366, 1.772435, 18.788487], [9.582803, -0.809114, 19.683933], [1.936915, 1.699871, 0.880095], [3.847898, 3.387587, 1.670541], [3.847859, 0.842581, 2.522095], [1.916028, 2.578912, 3.461771], [1.83552, 0.022457, 4.145425], [3.825101, 1.736762, 14.365922], [5.75756, 3.506114, 13.167028], [1.907942, 0.959966, 12.490895], [3.831826, 2.667203, 11.632107], [3.832387, 0.114797, 10.71228], [1.918106, 1.823255, 9.903008], [3.832666, 3.527368, 9.057828], [3.833349, 0.973372, 8.179678], [5.764359, 2.6847, 7.313757], [1.853461, 0.165605, 6.612778], [3.835768, 1.829971, 5.427834], [7.660693, 7.753215, 15.559826], [7.66549, 5.215972, 16.206831], [5.739525, 6.932283, 17.123262], [5.738721, 4.368707, 17.9985], [7.660911, 6.065634, 18.791964], [3.818061, 3.489572, 19.68733], [3.847979, 5.99001, 0.86564], [5.773332, 7.690482, 1.65503], [5.760009, 5.132477, 2.563018], [3.846092, 6.842407, 3.463459], [3.848262, 4.278492, 4.165223], [5.746794, 6.037475, 14.364088], [7.675623, 7.79816, 13.164691], [3.830687, 5.251062, 12.512694], [5.75256, 6.958981, 11.62251], [5.750851, 4.414451, 10.704689], [3.832003, 6.111638, 9.915854], [5.759739, 7.816037, 9.069489], [5.746044, 5.255766, 8.135516], [7.677786, 6.959472, 7.305231], [3.833348, 4.413726, 6.577166], [5.858071, 5.98084, 5.357604], [1.894587, 3.455094, 15.558885], [1.896702, 0.91882, 16.210445], [7.663124, 2.635711, 17.119874], [7.662494, 0.077402, 18.012626], [1.894186, 1.768892, 18.796192], [5.738523, -0.812089, 19.678702], [5.758587, 1.699983, 0.878743], [7.691452, 3.397607, 1.675317], [7.69018, 0.862556, 2.502189], [5.775808, 2.576912, 3.462026], [5.860625, 0.017871, 4.146177], [7.665895, 1.732455, 14.371601], [1.907869, 3.505253, 13.167425], [5.753279, 0.959319, 12.488418], [7.675326, 2.665164, 11.624427], [7.676669, 0.117647, 10.710429], [5.74761, 1.82344, 9.901064], [7.677816, 3.531135, 9.053956], [7.679592, 0.984597, 8.18947], [1.90437, 2.683229, 7.312949], [5.814298, 0.169752, 6.612459], [7.684045, 1.760457, 5.361482], [3.817081, 7.756012, 15.560005], [3.816146, 5.216775, 16.206564], [1.895708, 6.932655, 17.118255], [1.89527, 4.374085, 18.018664], [3.816944, 6.0663, 18.792806], [7.65884, 3.490506, 19.687177], [7.692201, 5.986606, 0.884982], [1.922264, 7.690525, 1.655528], [1.934034, 5.131061, 2.562355], [7.69224, 6.847705, 3.456145], [7.69158, 4.305459, 4.155841], [1.90063, 6.036555, 14.366214], [3.834028, 7.795868, 13.165966], [7.674767, 5.256114, 12.480925], [1.910071, 6.958605, 11.625979], [1.91386, 4.41332, 10.706616], [7.677267, 6.112388, 9.891223], [1.906237, 7.816057, 9.071258], [1.921967, 5.255731, 8.135403], [3.833131, 6.956757, 7.299512], [7.678277, 4.427556, 6.599429], [1.820727, 5.987865, 5.371119], [3.843074, 8.07583, 5.347591]]}}, {"cell": "clean Σ9(221) tilt boundary", "k_mesh": [4, 4, 2], "energy_eV": -1147066.0286513057, "stress_GPa": [[1.8334, -0.0, -0.0], [-0.0, 0.2645, -0.0], [-0.0, -0.0, -0.5815]], "total_site_moment_bohr_magnetons": 0.0, "start_made_by": "relaxation in the learned potential PET-OMat", "start_angstrom": {"symbols": ["Ir", "Ir", "Ir", "Ir", "Ir", "Ir", "Ir", "Ir", "Ir", "Ir", "Ir", "Ir", "Ir", "Ir", "Ir", "Ir", "Ir", "Ir", "Ir", "Ir", "Ir", "Ir", "Ir", "Ir", "Ir", "Ir", "Ir", "Ir", "Ir", "Ir", "Ir", "Ir", "Ir", "Ir", "Ir", "Ir", "Ir", "Ir", "Ir", "Ir", "Ir", "Ir", "Ir", "Ir", "Ir", "Ir", "Ir", "Ir", "Ir", "Ir", "Ir", "Ir", "Ir", "Ir", "Ir", "Ir", "Ir", "Ir", "Ir", "Ir", "Ir", "Ir", "Ir", "Ir", "Ir", "Ir", "Ir", "Ir", "Ir", "Ir", "Ir", "Ir", "Ir", "Ir", "Ir", "Ir", "Ir", "Ir", "Ir", "Ir", "Ir", "Ir", "Ir", "Ir", "Ir", "Ir", "Ir", "Ir", "Ir", "Ir", "Ir", "Ir", "Ir", "Ir", "Ir", "Ir"], "cell": [[8.154992, 0.0, -0.0], [-0.0, 8.154992, -0.0], [0.0, 0.0, 21.099792]], "positions": [[0.678684, 7.547526, 16.382604], [2.037849, 1.568102, 17.001145], [0.678684, 3.905621, 17.550378], [2.037849, 6.122814, 18.220064], [0.678684, 0.233562, 18.90288], [2.037849, 2.520916, 19.515899], [0.678684, 4.768518, 20.141892], [2.037849, 7.015633, 20.797578], [0.678684, 1.164961, 0.329285], [2.037849, 3.412075, 0.98497], [0.678684, 5.659678, 1.610963], [2.037849, 7.947032, 2.223982], [0.678684, 2.05778, 2.906798], [2.037849, 4.274973, 3.576485], [0.678684, 6.612492, 4.125717], [2.037849, 0.633068, 4.744258], [2.037849, 3.47003, 15.294155], [0.678684, 5.645598, 14.675613], [2.037849, 7.983117, 14.126381], [0.678684, 2.045318, 13.456694], [2.037849, 4.311058, 12.773879], [0.678684, 6.598411, 12.160859], [2.037849, 0.691023, 11.534866], [0.678684, 2.938137, 10.879181], [2.037849, 5.242457, 10.247682], [0.678684, 7.489571, 9.591996], [2.037849, 1.582182, 8.966003], [0.678684, 3.869536, 8.352984], [2.037849, 6.135276, 7.670168], [0.678684, 0.197477, 7.000481], [2.037849, 2.534996, 6.451249], [0.678684, 4.710563, 5.832708], [3.397014, 7.547526, 16.382604], [4.75618, 1.568102, 17.001145], [3.397014, 3.905621, 17.550378], [4.75618, 6.122814, 18.220064], [3.397014, 0.233562, 18.90288], [4.75618, 2.520916, 19.515899], [3.397014, 4.768518, 20.141892], [4.75618, 7.015633, 20.797578], [3.397014, 1.164961, 0.329285], [4.75618, 3.412075, 0.98497], [3.397014, 5.659678, 1.610963], [4.75618, 7.947032, 2.223982], [3.397014, 2.05778, 2.906798], [4.75618, 4.274973, 3.576485], [3.397014, 6.612492, 4.125717], [4.75618, 0.633068, 4.744258], [4.75618, 3.47003, 15.294155], [3.397014, 5.645598, 14.675613], [4.75618, 7.983117, 14.126381], [3.397014, 2.045318, 13.456694], [4.75618, 4.311058, 12.773879], [3.397014, 6.598411, 12.160859], [4.75618, 0.691023, 11.534866], [3.397014, 2.938137, 10.879181], [4.75618, 5.242457, 10.247682], [3.397014, 7.489571, 9.591996], [4.75618, 1.582182, 8.966003], [3.397014, 3.869536, 8.352984], [4.75618, 6.135276, 7.670168], [3.397014, 0.197477, 7.000481], [4.75618, 2.534996, 6.451249], [3.397014, 4.710563, 5.832708], [6.115345, 7.547526, 16.382604], [7.47451, 1.568102, 17.001145], [6.115345, 3.905621, 17.550378], [7.47451, 6.122814, 18.220064], [6.115345, 0.233562, 18.90288], [7.47451, 2.520916, 19.515899], [6.115345, 4.768518, 20.141892], [7.47451, 7.015633, 20.797578], [6.115345, 1.164961, 0.329285], [7.47451, 3.412075, 0.98497], [6.115345, 5.659678, 1.610963], [7.47451, 7.947032, 2.223982], [6.115345, 2.05778, 2.906798], [7.47451, 4.274973, 3.576485], [6.115345, 6.612492, 4.125717], [7.47451, 0.633068, 4.744258], [7.47451, 3.47003, 15.294155], [6.115345, 5.645598, 14.675613], [7.47451, 7.983117, 14.126381], [6.115345, 2.045318, 13.456694], [7.47451, 4.311058, 12.773879], [6.115345, 6.598411, 12.160859], [7.47451, 0.691023, 11.534866], [6.115345, 2.938137, 10.879181], [7.47451, 5.242457, 10.247682], [6.115345, 7.489571, 9.591996], [7.47451, 1.582182, 8.966003], [6.115345, 3.869536, 8.352984], [7.47451, 6.135276, 7.670168], [6.115345, 0.197477, 7.000481], [7.47451, 2.534996, 6.451249], [6.115345, 4.710563, 5.832708]]}, "relaxed_by_dft_angstrom": {"symbols": ["Ir", "Ir", "Ir", "Ir", "Ir", "Ir", "Ir", "Ir", "Ir", "Ir", "Ir", "Ir", "Ir", "Ir", "Ir", "Ir", "Ir", "Ir", "Ir", "Ir", "Ir", "Ir", "Ir", "Ir", "Ir", "Ir", "Ir", "Ir", "Ir", "Ir", "Ir", "Ir", "Ir", "Ir", "Ir", "Ir", "Ir", "Ir", "Ir", "Ir", "Ir", "Ir", "Ir", "Ir", "Ir", "Ir", "Ir", "Ir", "Ir", "Ir", "Ir", "Ir", "Ir", "Ir", "Ir", "Ir", "Ir", "Ir", "Ir", "Ir", "Ir", "Ir", "Ir", "Ir", "Ir", "Ir", "Ir", "Ir", "Ir", "Ir", "Ir", "Ir", "Ir", "Ir", "Ir", "Ir", "Ir", "Ir", "Ir", "Ir", "Ir", "Ir", "Ir", "Ir", "Ir", "Ir", "Ir", "Ir", "Ir", "Ir", "Ir", "Ir", "Ir", "Ir", "Ir", "Ir"], "cell": [[8.154992, 0.0, 0.0], [0.0, 8.154992, 0.0], [0.0, 0.0, 21.099792]], "positions": [[0.678684, 7.545888, 16.38492], [2.037849, 1.570684, 17.001406], [0.678684, 3.912919, 17.555837], [2.037849, 6.133328, 18.237597], [0.678684, 0.245421, 18.905398], [2.037849, 2.519576, 19.513213], [0.678684, 4.77002, 20.144828], [2.037849, 7.016906, 20.796733], [0.678684, 1.163688, 0.330129], [2.037849, 3.410573, 0.982035], [0.678684, 5.661018, 1.613649], [2.037849, 7.935173, 2.221464], [0.678684, 2.047265, 2.889265], [2.037849, 4.267675, 3.571025], [0.678684, 6.609909, 4.125457], [2.037849, 0.634706, 4.741943], [2.037849, 3.468392, 15.291839], [0.678684, 5.64818, 14.675353], [2.037849, 7.990415, 14.120921], [0.678684, 2.055832, 13.439161], [2.037849, 4.322917, 12.77136], [0.678684, 6.597072, 12.163545], [2.037849, 0.692524, 11.531931], [0.678684, 2.93941, 10.880025], [2.037849, 5.241184, 10.246837], [0.678684, 7.488069, 9.594932], [2.037849, 1.583522, 8.963317], [0.678684, 3.857677, 8.355502], [2.037849, 6.124761, 7.687701], [0.678684, 0.190179, 7.005941], [2.037849, 2.532413, 6.45151], [0.678684, 4.712202, 5.835024], [3.397014, 7.545888, 16.38492], [4.75618, 1.570684, 17.001406], [3.397014, 3.912919, 17.555837], [4.75618, 6.133328, 18.237597], [3.397014, 0.245421, 18.905398], [4.75618, 2.519576, 19.513213], [3.397014, 4.77002, 20.144828], [4.75618, 7.016906, 20.796733], [3.397014, 1.163688, 0.330129], [4.75618, 3.410573, 0.982035], [3.397014, 5.661018, 1.613649], [4.75618, 7.935173, 2.221464], [3.397014, 2.047265, 2.889265], [4.75618, 4.267675, 3.571025], [3.397014, 6.609909, 4.125457], [4.75618, 0.634706, 4.741943], [4.75618, 3.468392, 15.291839], [3.397014, 5.64818, 14.675353], [4.75618, 7.990415, 14.120921], [3.397014, 2.055832, 13.439161], [4.75618, 4.322917, 12.77136], [3.397014, 6.597072, 12.163545], [4.75618, 0.692524, 11.531931], [3.397014, 2.93941, 10.880025], [4.75618, 5.241184, 10.246837], [3.397014, 7.488069, 9.594932], [4.75618, 1.583522, 8.963317], [3.397014, 3.857677, 8.355502], [4.75618, 6.124761, 7.687701], [3.397014, 0.190179, 7.005941], [4.75618, 2.532413, 6.45151], [3.397014, 4.712202, 5.835024], [6.115345, 7.545888, 16.38492], [7.47451, 1.570684, 17.001406], [6.115345, 3.912919, 17.555837], [7.47451, 6.133328, 18.237597], [6.115345, 0.245421, 18.905398], [7.47451, 2.519576, 19.513213], [6.115345, 4.77002, 20.144828], [7.47451, 7.016906, 20.796733], [6.115345, 1.163688, 0.330129], [7.47451, 3.410573, 0.982035], [6.115345, 5.661018, 1.613649], [7.47451, 7.935173, 2.221464], [6.115345, 2.047265, 2.889265], [7.47451, 4.267675, 3.571025], [6.115345, 6.609909, 4.125457], [7.47451, 0.634706, 4.741943], [7.47451, 3.468392, 15.291839], [6.115345, 5.64818, 14.675353], [7.47451, 7.990415, 14.120921], [6.115345, 2.055832, 13.439161], [7.47451, 4.322917, 12.77136], [6.115345, 6.597072, 12.163545], [7.47451, 0.692524, 11.531931], [6.115345, 2.93941, 10.880025], [7.47451, 5.241184, 10.246837], [6.115345, 7.488069, 9.594932], [7.47451, 1.583522, 8.963317], [6.115345, 3.857677, 8.355502], [7.47451, 6.124761, 7.687701], [6.115345, 0.190179, 7.005941], [7.47451, 2.532413, 6.45151], [6.115345, 4.712202, 5.835024]]}}, {"cell": "Σ9(221) tilt boundary with one P", "site": "interstitial, with like sites only 2.72 Å apart, 8 neighbours at 2.20–2.64 Å and the next at 3.42", "energy_from_the_grain_eV": -2.278, "k_mesh": [4, 4, 2], "energy_eV": -1147826.0922577449, "stress_GPa": [[-0.0756, -0.0, -0.0], [-0.0, -1.9978, 0.2309], [-0.0, 0.2309, -4.5086]], "total_site_moment_bohr_magnetons": 0.0, "start_made_by": "relaxation in the learned potential PET-OMat", "start_angstrom": {"symbols": ["Ir", "Ir", "Ir", "Ir", "Ir", "Ir", "Ir", "Ir", "Ir", "Ir", "Ir", "Ir", "Ir", "Ir", "Ir", "Ir", "Ir", "Ir", "Ir", "Ir", "Ir", "Ir", "Ir", "Ir", "Ir", "Ir", "Ir", "Ir", "Ir", "Ir", "Ir", "Ir", "Ir", "Ir", "Ir", "Ir", "Ir", "Ir", "Ir", "Ir", "Ir", "Ir", "Ir", "Ir", "Ir", "Ir", "Ir", "Ir", "Ir", "Ir", "Ir", "Ir", "Ir", "Ir", "Ir", "Ir", "Ir", "Ir", "Ir", "Ir", "Ir", "Ir", "Ir", "Ir", "Ir", "Ir", "Ir", "Ir", "Ir", "Ir", "Ir", "Ir", "Ir", "Ir", "Ir", "Ir", "Ir", "Ir", "Ir", "Ir", "Ir", "Ir", "Ir", "Ir", "Ir", "Ir", "Ir", "Ir", "Ir", "Ir", "Ir", "Ir", "Ir", "Ir", "Ir", "Ir", "P"], "cell": [[8.154992, 0.0, 0.0], [0.0, 8.154992, 0.0], [0.0, 0.0, 21.099792]], "positions": [[0.679158, 7.560953, 16.386014], [2.038183, 1.579756, 16.994039], [0.679158, 3.935588, 17.539368], [2.038128, 6.149484, 18.224878], [0.679158, 0.261294, 18.890799], [2.040015, 2.539531, 19.489354], [0.679158, 4.789766, 20.120031], [2.034639, 7.034187, 20.772767], [0.679158, 1.191623, 0.290495], [2.033152, 3.428636, 0.952253], [0.679158, 5.673428, 1.587207], [2.0348, 7.959812, 2.18135], [0.679158, 2.069382, 2.864468], [2.037513, 4.281131, 3.538586], [0.679158, 6.630177, 4.117378], [2.019535, 0.668023, 4.726504], [2.037653, 3.463269, 15.296839], [0.679158, 5.642784, 14.706455], [2.037717, 7.985999, 14.137676], [0.679158, 2.047373, 13.463351], [2.03761, 4.318258, 12.800206], [0.679158, 6.589255, 12.19851], [2.037103, 0.679112, 11.559609], [0.679158, 2.936636, 10.925164], [2.035579, 5.231597, 10.285688], [0.679158, 7.471748, 9.625368], [2.027406, 1.576779, 9.017815], [0.679158, 3.846589, 8.38941], [2.011145, 6.100338, 7.722514], [0.679158, 0.175353, 7.018662], [2.032327, 2.507495, 6.505286], [0.679158, 4.695768, 5.833466], [3.397722, 7.562884, 16.38646], [4.756654, 1.57863, 16.99966], [3.396699, 3.932427, 17.540624], [4.756654, 6.151559, 18.226961], [3.396512, 0.262063, 18.892805], [4.756654, 2.535845, 19.495957], [3.395552, 4.78143, 20.113384], [4.756654, 7.03187, 20.768525], [3.392314, 1.18328, 0.308453], [4.756654, 3.428706, 0.953208], [3.401906, 5.669811, 1.551572], [4.756654, 7.961073, 2.156393], [3.382639, 2.062094, 2.857836], [4.756654, 4.28101, 3.533483], [3.316308, 6.582741, 4.023137], [4.756654, 0.821205, 4.708333], [4.756654, 3.461464, 15.302181], [3.39587, 5.643708, 14.71059], [4.756654, 7.981204, 14.133191], [3.396352, 2.044048, 13.461377], [4.756654, 4.305314, 12.824396], [3.395058, 6.587575, 12.197883], [4.756654, 0.68121, 11.557307], [3.394977, 2.931627, 10.918357], [4.756654, 5.211257, 10.336437], [3.391948, 7.469548, 9.644626], [4.756654, 1.575694, 9.006722], [3.38872, 3.842471, 8.409907], [4.756654, 6.062978, 7.818518], [3.367312, 0.238111, 7.060985], [4.756654, 2.561087, 6.516291], [3.365278, 4.665039, 5.826237], [6.115585, 7.562884, 16.38646], [7.475124, 1.579756, 16.994039], [6.116608, 3.932427, 17.540624], [7.475179, 6.149484, 18.224878], [6.116796, 0.262063, 18.892805], [7.473292, 2.539531, 19.489354], [6.117755, 4.78143, 20.113384], [7.478669, 7.034187, 20.772767], [6.120993, 1.18328, 0.308453], [7.480156, 3.428636, 0.952253], [6.111402, 5.669811, 1.551572], [7.478508, 7.959812, 2.18135], [6.130668, 2.062094, 2.857836], [7.475795, 4.281131, 3.538586], [6.196999, 6.582741, 4.023137], [7.493772, 0.668023, 4.726504], [7.475654, 3.463269, 15.296839], [6.117437, 5.643708, 14.71059], [7.47559, 7.985999, 14.137676], [6.116955, 2.044048, 13.461377], [7.475697, 4.318258, 12.800206], [6.118249, 6.587575, 12.197883], [7.476205, 0.679112, 11.559609], [6.118331, 2.931627, 10.918357], [7.477729, 5.231597, 10.285688], [6.121359, 7.469548, 9.644626], [7.485902, 1.576779, 9.017815], [6.124587, 3.842471, 8.409907], [7.502162, 6.100338, 7.722514], [6.145995, 0.238111, 7.060985], [7.48098, 2.507495, 6.505286], [6.148029, 4.665039, 5.826237], [4.756654, 6.886651, 5.747791]]}, "relaxed_by_dft_angstrom": {"symbols": ["Ir", "Ir", "Ir", "Ir", "Ir", "Ir", "Ir", "Ir", "Ir", "Ir", "Ir", "Ir", "Ir", "Ir", "Ir", "Ir", "Ir", "Ir", "Ir", "Ir", "Ir", "Ir", "Ir", "Ir", "Ir", "Ir", "Ir", "Ir", "Ir", "Ir", "Ir", "Ir", "Ir", "Ir", "Ir", "Ir", "Ir", "Ir", "Ir", "Ir", "Ir", "Ir", "Ir", "Ir", "Ir", "Ir", "Ir", "Ir", "Ir", "Ir", "Ir", "Ir", "Ir", "Ir", "Ir", "Ir", "Ir", "Ir", "Ir", "Ir", "Ir", "Ir", "Ir", "Ir", "Ir", "Ir", "Ir", "Ir", "Ir", "Ir", "Ir", "Ir", "Ir", "Ir", "Ir", "Ir", "Ir", "Ir", "Ir", "Ir", "Ir", "Ir", "Ir", "Ir", "Ir", "Ir", "Ir", "Ir", "Ir", "Ir", "Ir", "Ir", "Ir", "Ir", "Ir", "Ir", "P"], "cell": [[8.154992, 0.0, 0.0], [0.0, 8.154992, 0.0], [0.0, 0.0, 21.099792]], "positions": [[0.679158, 7.56351, 16.385505], [2.038251, 1.580763, 16.994524], [0.679158, 3.938894, 17.538431], [2.037647, 6.149738, 18.224962], [0.679158, 0.261016, 18.89072], [2.039161, 2.540825, 19.488776], [0.679158, 4.789015, 20.121293], [2.035096, 7.033697, 20.770024], [0.679158, 1.188973, 0.291659], [2.032963, 3.427961, 0.955432], [0.679158, 5.67962, 1.585197], [2.039459, 7.962577, 2.184434], [0.679158, 2.074207, 2.866479], [2.042879, 4.288245, 3.53476], [0.679158, 6.63384, 4.11343], [2.017235, 0.669926, 4.7232], [2.034869, 3.463164, 15.297388], [0.679158, 5.642805, 14.70531], [2.037683, 7.98243, 14.137129], [0.679158, 2.043311, 13.466875], [2.038858, 4.314283, 12.80216], [0.679158, 6.586235, 12.197064], [2.037775, 0.679042, 11.561176], [0.679158, 2.941548, 10.931234], [2.038601, 5.230286, 10.285573], [0.679158, 7.471118, 9.625332], [2.026156, 1.575567, 9.023659], [0.679158, 3.84429, 8.393304], [2.004808, 6.10203, 7.721493], [0.679158, 0.170747, 7.017696], [2.032232, 2.504129, 6.509437], [0.679158, 4.695672, 5.833168], [3.396601, 7.564962, 16.38715], [4.756654, 1.578103, 16.999798], [3.395261, 3.933307, 17.537271], [4.756654, 6.150633, 18.220539], [3.396464, 0.261984, 18.893975], [4.756654, 2.53749, 19.495924], [3.396054, 4.780317, 20.110372], [4.756654, 7.031335, 20.766706], [3.390355, 1.187024, 0.305286], [4.756654, 3.43077, 0.951935], [3.402947, 5.670258, 1.54819], [4.756654, 7.971291, 2.155193], [3.382483, 2.062467, 2.862412], [4.756654, 4.291479, 3.525096], [3.324045, 6.585049, 4.029357], [4.756654, 0.814339, 4.712357], [4.756654, 3.459916, 15.303666], [3.396489, 5.641254, 14.712875], [4.756654, 7.974241, 14.13211], [3.396217, 2.039632, 13.465975], [4.756654, 4.302687, 12.828198], [3.395698, 6.586575, 12.196004], [4.756654, 0.682189, 11.562149], [3.395671, 2.932091, 10.916647], [4.756654, 5.211218, 10.333972], [3.393188, 7.46836, 9.644577], [4.756654, 1.574273, 9.017385], [3.389345, 3.844035, 8.406746], [4.756654, 6.06532, 7.784995], [3.365189, 0.237344, 7.061119], [4.756654, 2.554733, 6.516298], [3.359842, 4.655854, 5.82988], [6.116706, 7.564962, 16.38715], [7.475056, 1.580763, 16.994524], [6.118046, 3.933307, 17.537271], [7.475661, 6.149738, 18.224962], [6.116843, 0.261984, 18.893975], [7.474147, 2.540825, 19.488776], [6.117254, 4.780317, 20.110372], [7.478212, 7.033697, 20.770024], [6.122953, 1.187024, 0.305286], [7.480344, 3.427961, 0.955432], [6.11036, 5.670258, 1.54819], [7.473848, 7.962577, 2.184434], [6.130824, 2.062467, 2.862412], [7.470428, 4.288245, 3.53476], [6.189262, 6.585049, 4.029357], [7.496073, 0.669926, 4.7232], [7.478438, 3.463164, 15.297388], [6.116819, 5.641254, 14.712875], [7.475624, 7.98243, 14.137129], [6.117091, 2.039632, 13.465975], [7.474449, 4.314283, 12.80216], [6.117609, 6.586575, 12.196004], [7.475533, 0.679042, 11.561176], [6.117637, 2.932091, 10.916647], [7.474707, 5.230286, 10.285573], [6.120119, 7.46836, 9.644577], [7.487152, 1.575567, 9.023659], [6.123962, 3.844035, 8.406746], [7.508499, 6.10203, 7.721493], [6.148118, 0.237344, 7.061119], [7.481075, 2.504129, 6.509437], [6.153466, 4.655854, 5.82988], [4.756654, 6.89383, 5.747752]]}}, {"cell": "Σ9(221) tilt boundary with one P", "site": "in place of one Ir, 1.7 Å from site 4, with like sites only 2.72 Å apart, 7 neighbours at 2.38–2.60 Å and the next at 3.29", "energy_from_the_grain_eV": -1.644, "k_mesh": [4, 4, 2], "energy_eV": -1135876.8571032416, "stress_GPa": [[1.6103, -0.0, -0.0], [-0.0, 0.1154, 0.2969], [-0.0, 0.2969, -1.7338]], "total_site_moment_bohr_magnetons": 0.0, "start_made_by": "relaxation in the learned potential PET-OMat", "start_angstrom": {"symbols": ["Ir", "Ir", "Ir", "Ir", "Ir", "Ir", "Ir", "Ir", "Ir", "Ir", "Ir", "Ir", "Ir", "Ir", "Ir", "Ir", "Ir", "Ir", "Ir", "Ir", "Ir", "Ir", "Ir", "Ir", "Ir", "Ir", "Ir", "Ir", "P", "Ir", "Ir", "Ir", "Ir", "Ir", "Ir", "Ir", "Ir", "Ir", "Ir", "Ir", "Ir", "Ir", "Ir", "Ir", "Ir", "Ir", "Ir", "Ir", "Ir", "Ir", "Ir", "Ir", "Ir", "Ir", "Ir", "Ir", "Ir", "Ir", "Ir", "Ir", "Ir", "Ir", "Ir", "Ir", "Ir", "Ir", "Ir", "Ir", "Ir", "Ir", "Ir", "Ir", "Ir", "Ir", "Ir", "Ir", "Ir", "Ir", "Ir", "Ir", "Ir", "Ir", "Ir", "Ir", "Ir", "Ir", "Ir", "Ir", "Ir", "Ir", "Ir", "Ir", "Ir", "Ir", "Ir", "Ir"], "cell": [[8.154992, 0.0, 0.0], [0.0, 8.154992, 0.0], [0.0, 0.0, 21.099792]], "positions": [[0.679407, 7.558925, 16.402032], [2.038784, 1.580505, 17.023649], [0.680004, 3.93063, 17.559409], [2.038784, 6.149418, 18.251532], [0.678961, 0.260402, 18.919916], [2.038784, 2.537299, 19.525626], [0.678762, 4.784463, 20.151141], [2.038784, 7.033975, 20.803834], [0.676033, 1.182255, 0.343128], [2.038784, 3.430092, 0.988502], [0.681604, 5.677889, 1.605154], [2.038784, 7.96017, 2.206226], [0.672625, 2.064491, 2.902853], [2.038784, 4.282596, 3.5701], [0.649889, 6.611338, 4.108657], [2.038784, 0.741876, 4.73891], [2.038784, 3.452849, 15.299857], [0.679021, 5.63453, 14.71494], [2.038784, 7.967167, 14.137554], [0.679929, 2.033539, 13.468036], [2.038784, 4.307529, 12.800815], [0.683225, 6.574432, 12.191386], [2.038784, 0.66749, 11.558026], [0.68325, 2.918562, 10.912919], [2.038784, 5.229777, 10.249211], [0.694016, 7.439426, 9.617434], [2.038784, 1.544466, 9.006595], [0.695274, 3.853906, 8.406327], [2.038784, 6.637303, 6.099476], [0.678725, 0.1659, 7.073238], [2.038784, 2.537214, 6.523204], [0.670753, 4.688287, 5.886786], [3.398162, 7.558925, 16.402032], [4.757601, 1.579425, 17.023067], [3.397564, 3.93063, 17.559409], [4.75763, 6.148275, 18.252345], [3.398607, 0.260402, 18.919916], [4.756515, 2.539485, 19.523495], [3.398807, 4.784463, 20.151141], [4.760052, 7.03344, 20.809116], [3.401535, 1.182255, 0.343128], [4.760632, 3.429485, 0.995775], [3.395964, 5.677889, 1.605154], [4.757887, 7.954531, 2.227729], [3.404943, 2.064491, 2.902853], [4.748308, 4.2952, 3.579368], [3.42768, 6.611338, 4.108657], [4.770865, 0.660559, 4.758344], [4.76042, 3.449948, 15.304845], [3.398547, 5.63453, 14.71494], [4.756053, 7.968992, 14.142075], [3.39764, 2.033539, 13.468036], [4.756211, 4.307682, 12.799836], [3.394343, 6.574432, 12.191386], [4.749543, 0.666001, 11.555594], [3.394318, 2.918562, 10.912919], [4.745194, 5.226579, 10.274525], [3.383552, 7.439426, 9.617434], [4.757397, 1.561814, 9.003607], [3.382294, 3.853906, 8.406327], [4.788024, 6.084665, 7.756311], [3.398843, 0.1659, 7.073238], [4.761801, 2.505681, 6.510997], [3.406816, 4.688287, 5.886786], [6.11628, 7.559453, 16.399853], [7.474959, 1.579425, 17.023067], [6.11628, 3.933858, 17.558485], [7.47493, 6.148275, 18.252345], [6.11628, 0.259317, 18.919747], [7.476045, 2.539485, 19.523495], [6.11628, 4.788023, 20.153339], [7.472509, 7.03344, 20.809116], [6.11628, 1.186763, 0.332955], [7.471928, 3.429485, 0.995775], [6.11628, 5.673541, 1.631584], [7.474674, 7.954531, 2.227729], [6.11628, 2.069585, 2.903067], [7.484252, 4.2952, 3.579368], [6.11628, 6.622139, 4.16149], [7.461695, 0.660559, 4.758344], [7.47214, 3.449948, 15.304845], [6.11628, 5.634562, 14.709267], [7.476507, 7.968992, 14.142075], [6.11628, 2.026116, 13.439113], [7.47635, 4.307682, 12.799836], [6.11628, 6.580224, 12.192505], [7.483017, 0.666001, 11.555594], [6.11628, 2.930043, 10.917963], [7.487367, 5.226579, 10.274525], [6.11628, 7.492208, 9.620805], [7.475163, 1.561814, 9.003607], [6.11628, 3.832819, 8.395791], [7.444537, 6.084665, 7.756311], [6.11628, 0.144896, 7.021185], [7.470759, 2.505681, 6.510997], [6.11628, 4.668234, 5.857968]]}, "relaxed_by_dft_angstrom": {"symbols": ["Ir", "Ir", "Ir", "Ir", "Ir", "Ir", "Ir", "Ir", "Ir", "Ir", "Ir", "Ir", "Ir", "Ir", "Ir", "Ir", "Ir", "Ir", "Ir", "Ir", "Ir", "Ir", "Ir", "Ir", "Ir", "Ir", "Ir", "Ir", "P", "Ir", "Ir", "Ir", "Ir", "Ir", "Ir", "Ir", "Ir", "Ir", "Ir", "Ir", "Ir", "Ir", "Ir", "Ir", "Ir", "Ir", "Ir", "Ir", "Ir", "Ir", "Ir", "Ir", "Ir", "Ir", "Ir", "Ir", "Ir", "Ir", "Ir", "Ir", "Ir", "Ir", "Ir", "Ir", "Ir", "Ir", "Ir", "Ir", "Ir", "Ir", "Ir", "Ir", "Ir", "Ir", "Ir", "Ir", "Ir", "Ir", "Ir", "Ir", "Ir", "Ir", "Ir", "Ir", "Ir", "Ir", "Ir", "Ir", "Ir", "Ir", "Ir", "Ir", "Ir", "Ir", "Ir", "Ir"], "cell": [[8.154992, 0.0, 0.0], [0.0, 8.154992, 0.0], [0.0, 0.0, 21.099792]], "positions": [[0.679005, 7.562649, 16.403271], [2.038784, 1.58108, 17.026159], [0.676926, 3.933137, 17.55552], [2.038784, 6.148654, 18.246904], [0.679809, 0.261493, 18.921875], [2.038784, 2.539411, 19.527037], [0.679404, 4.784126, 20.148029], [2.038784, 7.033479, 20.802499], [0.674856, 1.185638, 0.340391], [2.038784, 3.431627, 0.987992], [0.68251, 5.67817, 1.597522], [2.038784, 7.973128, 2.205487], [0.673496, 2.065016, 2.908534], [2.038784, 4.288904, 3.564816], [0.653006, 6.611422, 4.106954], [2.038784, 0.736405, 4.742063], [2.038784, 3.448046, 15.302427], [0.678315, 5.628028, 14.720674], [2.038784, 7.953728, 14.134003], [0.680201, 2.027483, 13.474019], [2.038784, 4.297683, 12.81135], [0.685748, 6.572242, 12.192654], [2.038784, 0.667159, 11.56068], [0.685748, 2.917242, 10.911151], [2.038784, 5.222001, 10.262207], [0.699258, 7.431571, 9.609682], [2.038784, 1.536699, 9.012013], [0.695947, 3.855799, 8.401809], [2.038784, 6.655588, 6.064466], [0.680174, 0.164909, 7.077332], [2.038784, 2.533922, 6.5233], [0.677591, 4.688466, 5.886925], [3.398563, 7.562649, 16.403271], [4.756829, 1.579876, 17.024346], [3.400642, 3.933137, 17.55552], [4.757016, 6.148491, 18.253114], [3.39776, 0.261493, 18.921875], [4.756656, 2.541974, 19.523825], [3.398164, 4.784126, 20.148029], [4.760173, 7.035174, 20.807037], [3.402712, 1.185638, 0.340391], [4.760251, 3.427908, 0.998903], [3.395058, 5.67817, 1.597522], [4.756498, 7.957096, 2.229119], [3.404072, 2.065016, 2.908534], [4.740448, 4.300576, 3.575626], [3.424562, 6.611422, 4.106954], [4.770878, 0.658377, 4.758284], [4.764236, 3.445299, 15.304029], [3.399253, 5.628028, 14.720674], [4.75549, 7.963796, 14.144196], [3.397367, 2.027483, 13.474019], [4.755766, 4.305125, 12.800145], [3.39182, 6.572242, 12.192654], [4.751922, 0.664496, 11.561638], [3.391821, 2.917242, 10.911151], [4.743861, 5.227942, 10.273126], [3.37831, 7.431571, 9.609682], [4.757448, 1.562184, 9.012033], [3.381621, 3.855799, 8.401809], [4.799083, 6.086943, 7.753681], [3.397394, 0.164909, 7.077332], [4.763207, 2.506612, 6.513849], [3.399977, 4.688466, 5.886925], [6.11628, 7.559773, 16.401472], [7.475731, 1.579876, 17.024346], [6.11628, 3.937693, 17.556442], [7.475545, 6.148491, 18.253114], [6.11628, 0.259902, 18.919791], [7.475904, 2.541974, 19.523825], [6.11628, 4.788821, 20.154827], [7.472387, 7.035174, 20.807037], [6.11628, 1.188395, 0.331816], [7.472309, 3.427908, 0.998903], [6.11628, 5.676032, 1.62729], [7.476062, 7.957096, 2.229119], [6.11628, 2.075617, 2.908885], [7.492113, 4.300576, 3.575626], [6.11628, 6.626643, 4.148415], [7.461682, 0.658377, 4.758284], [7.468324, 3.445299, 15.304029], [6.11628, 5.632684, 14.709323], [7.47707, 7.963796, 14.144196], [6.11628, 2.020488, 13.441767], [7.476794, 4.305125, 12.800145], [6.11628, 6.575892, 12.194044], [7.480638, 0.664496, 11.561638], [6.11628, 2.937257, 10.921061], [7.488699, 5.227942, 10.273126], [6.11628, 7.499015, 9.616874], [7.475112, 1.562184, 9.012033], [6.11628, 3.832361, 8.389553], [7.433477, 6.086943, 7.753681], [6.11628, 0.147514, 7.025203], [7.469353, 2.506612, 6.513849], [6.11628, 4.67886, 5.86025]]}}, {"cell": "Σ9(221) tilt boundary with one P", "site": "interstitial, with like sites only 2.72 Å apart, 5 neighbours at 2.16–2.24 Å and the next at 2.97", "energy_from_the_grain_eV": -1.637, "k_mesh": [4, 4, 2], "energy_eV": -1147825.4166730673, "stress_GPa": [[-0.7692, -0.0, -0.0], [-0.0, -3.1355, -0.0726], [-0.0, -0.0726, -4.9974]], "total_site_moment_bohr_magnetons": 0.0, "start_made_by": "relaxation in the learned potential PET-OMat", "start_angstrom": {"symbols": ["Ir", "Ir", "Ir", "Ir", "Ir", "Ir", "Ir", "Ir", "Ir", "Ir", "Ir", "Ir", "Ir", "Ir", "Ir", "Ir", "Ir", "Ir", "Ir", "Ir", "Ir", "Ir", "Ir", "Ir", "Ir", "Ir", "Ir", "Ir", "Ir", "Ir", "Ir", "Ir", "Ir", "Ir", "Ir", "Ir", "Ir", "Ir", "Ir", "Ir", "Ir", "Ir", "Ir", "Ir", "Ir", "Ir", "Ir", "Ir", "Ir", "Ir", "Ir", "Ir", "Ir", "Ir", "Ir", "Ir", "Ir", "Ir", "Ir", "Ir", "Ir", "Ir", "Ir", "Ir", "Ir", "Ir", "Ir", "Ir", "Ir", "Ir", "Ir", "Ir", "Ir", "Ir", "Ir", "Ir", "Ir", "Ir", "Ir", "Ir", "Ir", "Ir", "Ir", "Ir", "Ir", "Ir", "Ir", "Ir", "Ir", "Ir", "Ir", "Ir", "Ir", "Ir", "Ir", "Ir", "P"], "cell": [[8.154992, 0.0, 0.0], [0.0, 8.154992, 0.0], [0.0, 0.0, 21.099792]], "positions": [[0.675854, 7.5527, 16.393862], [2.035006, 1.57173, 16.983084], [0.675854, 3.918059, 17.544833], [2.036869, 6.14082, 18.225639], [0.675854, 0.255459, 18.893314], [2.037575, 2.52153, 19.488747], [0.675854, 4.761853, 20.09384], [2.038343, 7.024095, 20.767433], [0.675854, 1.170568, 0.30938], [2.0381, 3.410085, 0.944247], [0.675854, 5.6466, 1.521993], [2.043354, 7.94627, 2.178053], [0.675854, 2.045204, 2.866428], [2.077471, 4.275046, 3.475925], [0.675854, 6.595298, 3.971679], [2.054464, 0.675471, 4.730048], [2.035259, 3.479207, 15.304111], [0.675854, 5.657507, 14.705937], [2.034676, 8.005766, 14.149248], [0.675854, 2.064379, 13.454913], [2.035639, 4.329177, 12.81453], [0.675854, 6.605283, 12.200252], [2.040781, 0.700748, 11.569608], [0.675854, 2.957645, 10.915126], [2.026396, 5.239119, 10.306881], [0.675854, 7.49699, 9.668937], [2.060244, 1.603174, 9.040431], [0.675854, 3.848365, 8.386337], [2.139927, 6.094574, 7.784111], [0.675854, 0.400635, 7.132791], [2.099089, 2.507472, 6.525237], [0.675854, 4.43785, 5.644325], [3.396145, 7.554453, 16.391213], [4.75335, 1.576314, 16.985334], [3.394242, 3.920692, 17.550106], [4.75335, 6.138765, 18.226619], [3.393965, 0.256581, 18.888236], [4.75335, 2.529251, 19.490938], [3.396018, 4.773763, 20.123333], [4.75335, 7.027211, 20.763765], [3.398307, 1.169059, 0.302576], [4.75335, 3.403881, 0.962725], [3.396132, 5.670125, 1.57306], [4.75335, 7.942754, 2.189557], [3.392065, 2.042886, 2.871457], [4.75335, 4.284289, 3.527113], [3.40878, 6.607806, 4.087116], [4.75335, 0.640024, 4.737242], [4.75335, 3.483231, 15.305474], [3.393124, 5.657874, 14.704742], [4.75335, 8.004946, 14.143595], [3.394958, 2.063792, 13.469196], [4.75335, 4.341758, 12.811069], [3.39454, 6.607379, 12.202318], [4.75335, 0.693686, 11.560477], [3.405305, 2.959971, 10.935387], [4.75335, 5.250973, 10.296093], [3.394702, 7.4932, 9.638893], [4.75335, 1.59636, 9.020169], [3.399732, 3.861709, 8.403613], [4.75335, 6.116313, 7.68738], [3.42266, 0.202438, 7.035682], [4.75335, 2.516149, 6.495038], [3.405952, 4.691154, 5.821868], [6.110554, 7.554453, 16.391213], [7.471694, 1.57173, 16.983084], [6.112457, 3.920692, 17.550106], [7.469831, 6.14082, 18.225639], [6.112734, 0.256581, 18.888236], [7.469124, 2.52153, 19.488747], [6.110682, 4.773763, 20.123333], [7.468356, 7.024095, 20.767433], [6.108392, 1.169059, 0.302576], [7.468599, 3.410085, 0.944247], [6.110568, 5.670125, 1.57306], [7.463346, 7.94627, 2.178053], [6.114635, 2.042886, 2.871457], [7.429228, 4.275046, 3.475925], [6.097919, 6.607806, 4.087116], [7.452235, 0.675471, 4.730048], [7.47144, 3.479207, 15.304111], [6.113575, 5.657874, 14.704742], [7.472024, 8.005766, 14.149248], [6.111741, 2.063792, 13.469196], [7.47106, 4.329177, 12.81453], [6.112159, 6.607379, 12.202318], [7.465918, 0.700748, 11.569608], [6.101395, 2.959971, 10.935387], [7.480303, 5.239119, 10.306881], [6.111997, 7.4932, 9.638893], [7.446456, 1.603174, 9.040431], [6.106967, 3.861709, 8.403613], [7.366772, 6.094574, 7.784111], [6.08404, 0.202438, 7.035682], [7.40761, 2.507472, 6.525237], [6.100748, 4.691154, 5.821868], [0.675854, 6.613208, 6.143666]]}, "relaxed_by_dft_angstrom": {"symbols": ["Ir", "Ir", "Ir", "Ir", "Ir", "Ir", "Ir", "Ir", "Ir", "Ir", "Ir", "Ir", "Ir", "Ir", "Ir", "Ir", "Ir", "Ir", "Ir", "Ir", "Ir", "Ir", "Ir", "Ir", "Ir", "Ir", "Ir", "Ir", "Ir", "Ir", "Ir", "Ir", "Ir", "Ir", "Ir", "Ir", "Ir", "Ir", "Ir", "Ir", "Ir", "Ir", "Ir", "Ir", "Ir", "Ir", "Ir", "Ir", "Ir", "Ir", "Ir", "Ir", "Ir", "Ir", "Ir", "Ir", "Ir", "Ir", "Ir", "Ir", "Ir", "Ir", "Ir", "Ir", "Ir", "Ir", "Ir", "Ir", "Ir", "Ir", "Ir", "Ir", "Ir", "Ir", "Ir", "Ir", "Ir", "Ir", "Ir", "Ir", "Ir", "Ir", "Ir", "Ir", "Ir", "Ir", "Ir", "Ir", "Ir", "Ir", "Ir", "Ir", "Ir", "Ir", "Ir", "Ir", "P"], "cell": [[8.154992, 0.0, 0.0], [0.0, 8.154992, 0.0], [0.0, 0.0, 21.099792]], "positions": [[0.675854, 7.555969, 16.393052], [2.034268, 1.5719, 16.98641], [0.675854, 3.919764, 17.542657], [2.038046, 6.138837, 18.221649], [0.675854, 0.251664, 18.894116], [2.037293, 2.522694, 19.489897], [0.675854, 4.759139, 20.093782], [2.035908, 7.022288, 20.767509], [0.675854, 1.173946, 0.308287], [2.038722, 3.408265, 0.948261], [0.675854, 5.641134, 1.52404], [2.04285, 7.955626, 2.177674], [0.675854, 2.043608, 2.877646], [2.071943, 4.284294, 3.476069], [0.675854, 6.60094, 3.986469], [2.0603, 0.670486, 4.728632], [2.03594, 3.47651, 15.304757], [0.675854, 5.654907, 14.709864], [2.033957, 8.00033, 14.146133], [0.675854, 2.057494, 13.459133], [2.035651, 4.32721, 12.818198], [0.675854, 6.60381, 12.197767], [2.040876, 0.702463, 11.569405], [0.675854, 2.957618, 10.916184], [2.026036, 5.238754, 10.308067], [0.675854, 7.501041, 9.67505], [2.060632, 1.599928, 9.044913], [0.675854, 3.844932, 8.387355], [2.13646, 6.101149, 7.77233], [0.675854, 0.403947, 7.12309], [2.104232, 2.508314, 6.523746], [0.675854, 4.443698, 5.653447], [3.395591, 7.557977, 16.390599], [4.75335, 1.577748, 16.99075], [3.394677, 3.92205, 17.545325], [4.75335, 6.137261, 18.224825], [3.393322, 0.253221, 18.889201], [4.75335, 2.529297, 19.490384], [3.395087, 4.773043, 20.121295], [4.75335, 7.025538, 20.76291], [3.398468, 1.170496, 0.300322], [4.75335, 3.403346, 0.965813], [3.394011, 5.671669, 1.568027], [4.75335, 7.944087, 2.184809], [3.387003, 2.042832, 2.877469], [4.75335, 4.28611, 3.519436], [3.412243, 6.602612, 4.076372], [4.75335, 0.628037, 4.737243], [4.75335, 3.480429, 15.303726], [3.392639, 5.656688, 14.706502], [4.75335, 8.00044, 14.142311], [3.398517, 2.060673, 13.474406], [4.75335, 4.340032, 12.811085], [3.395693, 6.606771, 12.202386], [4.75335, 0.694214, 11.562494], [3.402324, 2.962027, 10.935256], [4.75335, 5.249254, 10.293643], [3.394144, 7.487651, 9.635806], [4.75335, 1.60284, 9.025159], [3.396502, 3.869588, 8.398561], [4.75335, 6.122447, 7.687012], [3.425028, 0.209195, 7.042194], [4.75335, 2.51346, 6.493427], [3.411637, 4.6876, 5.819933], [6.111108, 7.557977, 16.390599], [7.472431, 1.5719, 16.98641], [6.112023, 3.92205, 17.545325], [7.468654, 6.138837, 18.221649], [6.113377, 0.253221, 18.889201], [7.469406, 2.522694, 19.489897], [6.111612, 4.773043, 20.121295], [7.470791, 7.022288, 20.767509], [6.108232, 1.170496, 0.300322], [7.467978, 3.408265, 0.948261], [6.112689, 5.671669, 1.568027], [7.46385, 7.955626, 2.177674], [6.119697, 2.042832, 2.877469], [7.434757, 4.284294, 3.476069], [6.094457, 6.602612, 4.076372], [7.446399, 0.670486, 4.728632], [7.47076, 3.47651, 15.304757], [6.11406, 5.656688, 14.706502], [7.472742, 8.00033, 14.146133], [6.108183, 2.060673, 13.474406], [7.471049, 4.32721, 12.818198], [6.111006, 6.606771, 12.202386], [7.465824, 0.702463, 11.569405], [6.104376, 2.962027, 10.935256], [7.480663, 5.238754, 10.308067], [6.112556, 7.487651, 9.635806], [7.446068, 1.599928, 9.044913], [6.110197, 3.869588, 8.398561], [7.370239, 6.101149, 7.77233], [6.081671, 0.209195, 7.042194], [7.402468, 2.508314, 6.523746], [6.095062, 4.6876, 5.819933], [0.675854, 6.613402, 6.15089]]}}, {"cell": "clean Σ5(100) twist boundary", "k_mesh": [4, 4, 2], "energy_eV": -1194859.4701847893, "stress_GPa": [[1.1588, 0.0, -0.0], [0.0, 1.1588, -0.0], [-0.0, -0.0, -0.0754]], "total_site_moment_bohr_magnetons": 0.0, "start_made_by": "relaxation in the learned potential PET-OMat", "start_angstrom": {"symbols": ["Ir", "Ir", "Ir", "Ir", "Ir", "Ir", "Ir", "Ir", "Ir", "Ir", "Ir", "Ir", "Ir", "Ir", "Ir", "Ir", "Ir", "Ir", "Ir", "Ir", "Ir", "Ir", "Ir", "Ir", "Ir", "Ir", "Ir", "Ir", "Ir", "Ir", "Ir", "Ir", "Ir", "Ir", "Ir", "Ir", "Ir", "Ir", "Ir", "Ir", "Ir", "Ir", "Ir", "Ir", "Ir", "Ir", "Ir", "Ir", "Ir", "Ir", "Ir", "Ir", "Ir", "Ir", "Ir", "Ir", "Ir", "Ir", "Ir", "Ir", "Ir", "Ir", "Ir", "Ir", "Ir", "Ir", "Ir", "Ir", "Ir", "Ir", "Ir", "Ir", "Ir", "Ir", "Ir", "Ir", "Ir", "Ir", "Ir", "Ir", "Ir", "Ir", "Ir", "Ir", "Ir", "Ir", "Ir", "Ir", "Ir", "Ir", "Ir", "Ir", "Ir", "Ir", "Ir", "Ir", "Ir", "Ir", "Ir", "Ir"], "cell": [[8.154992, -2.718331, 0.0], [2.718331, 8.154992, 0.0], [0.0, 0.0, 19.742347]], "positions": [[7.869283, 2.595822, 15.988412], [2.447901, 2.577723, 15.988412], [2.449311, 5.312743, 15.67118], [10.605713, 5.329432, 15.988412], [7.902661, -0.125328, 15.988412], [9.24627, 3.935602, 17.812352], [3.807344, 3.971553, 17.812352], [6.508831, 1.234114, 17.812352], [1.090146, 1.235247, 17.849702], [9.263113, 1.236379, 17.812352], [10.581943, 5.308382, 0.010557], [7.881611, -0.101558, 0.010557], [7.890333, 2.572052, 0.010557], [2.471671, 2.598773, 0.010557], [2.449311, 5.312743, 0.010557], [1.090146, 1.235247, 1.913758], [9.263113, 1.236379, 1.951109], [9.24627, 3.935602, 1.951109], [3.807344, 3.971553, 1.951109], [6.508831, 1.234114, 1.951109], [2.447901, 2.577723, 3.775049], [2.449311, 5.312743, 4.09228], [5.169051, 2.611102, 3.775049], [7.902661, -0.125328, 3.775049], [7.869283, 2.595822, 3.775049], [8.715669, 2.313693, 13.646222], [2.73003, 3.424109, 13.646222], [10.323584, 4.483046, 13.646222], [7.056275, 0.1568, 13.646222], [1.090146, 1.235247, 13.963454], [2.449311, 5.312743, 11.784931], [4.635667, 3.695446, 11.822282], [6.784939, 2.062438, 11.822282], [8.987006, 0.408056, 11.822282], [8.417947, 4.211709, 11.822282], [7.087378, 0.163186, 9.88173], [1.090146, 1.235247, 9.88173], [8.684567, 2.307308, 9.88173], [2.736415, 3.393007, 9.88173], [10.317198, 4.514148, 9.88173], [8.987006, 0.408056, 7.941179], [2.981285, 1.493379, 7.941179], [2.449311, 5.312743, 7.978529], [4.635667, 3.695446, 7.941179], [6.784939, 2.062438, 7.941179], [2.73003, 3.424109, 6.117239], [10.323584, 4.483046, 6.117239], [7.056275, 0.1568, 6.117239], [1.090146, 1.235247, 5.800007], [8.715669, 2.313693, 6.117239], [2.432621, -0.122508, 15.988412], [7.884562, 5.296053, 15.988412], [5.167641, -0.123918, 15.67118], [5.169051, 2.611102, 15.988412], [5.184331, 5.311333, 15.988412], [3.809609, 1.217271, 17.812352], [6.525674, -1.465108, 17.812352], [3.7905, 6.670776, 17.812352], [6.526807, 3.953578, 17.849702], [6.544783, 6.673041, 17.812352], [5.145281, 2.590051, 0.010557], [5.163281, 5.335103, 0.010557], [2.453672, -0.146278, 0.010557], [7.908332, 5.317104, 0.010557], [5.167641, -0.123918, 0.010557], [6.526807, 3.953578, 1.913758], [6.544783, 6.673041, 1.951109], [3.809609, 1.217271, 1.951109], [6.525674, -1.465108, 1.951109], [3.7905, 6.670776, 1.951109], [7.884562, 5.296053, 3.775049], [5.167641, -0.123918, 4.09228], [10.605713, 5.329432, 3.775049], [5.184331, 5.311333, 3.775049], [2.432621, -0.122508, 3.775049], [3.279008, -0.404637, 13.646222], [8.166691, 6.14244, 13.646222], [4.886923, 1.764716, 13.646222], [4.337945, 5.593462, 13.646222], [6.526807, 3.953578, 13.963454], [5.167641, -0.123918, 11.784931], [7.353997, -1.741215, 11.822282], [4.066608, 7.499099, 11.822282], [6.268675, 5.844717, 11.822282], [2.981285, 1.493379, 11.822282], [4.369047, 5.599847, 9.88173], [6.526807, 3.953578, 9.88173], [3.247905, -0.411023, 9.88173], [8.173077, 6.111337, 9.88173], [4.880537, 1.795818, 9.88173], [6.268675, 5.844717, 7.941179], [8.417947, 4.211709, 7.941179], [5.167641, -0.123918, 7.978529], [7.353997, -1.741215, 7.941179], [4.066608, 7.499099, 7.941179], [8.166691, 6.14244, 6.117239], [4.886923, 1.764716, 6.117239], [4.337945, 5.593462, 6.117239], [6.526807, 3.953578, 5.800007], [3.279008, -0.404637, 6.117239]]}, "relaxed_by_dft_angstrom": {"symbols": ["Ir", "Ir", "Ir", "Ir", "Ir", "Ir", "Ir", "Ir", "Ir", "Ir", "Ir", "Ir", "Ir", "Ir", "Ir", "Ir", "Ir", "Ir", "Ir", "Ir", "Ir", "Ir", "Ir", "Ir", "Ir", "Ir", "Ir", "Ir", "Ir", "Ir", "Ir", "Ir", "Ir", "Ir", "Ir", "Ir", "Ir", "Ir", "Ir", "Ir", "Ir", "Ir", "Ir", "Ir", "Ir", "Ir", "Ir", "Ir", "Ir", "Ir", "Ir", "Ir", "Ir", "Ir", "Ir", "Ir", "Ir", "Ir", "Ir", "Ir", "Ir", "Ir", "Ir", "Ir", "Ir", "Ir", "Ir", "Ir", "Ir", "Ir", "Ir", "Ir", "Ir", "Ir", "Ir", "Ir", "Ir", "Ir", "Ir", "Ir", "Ir", "Ir", "Ir", "Ir", "Ir", "Ir", "Ir", "Ir", "Ir", "Ir", "Ir", "Ir", "Ir", "Ir", "Ir", "Ir", "Ir", "Ir", "Ir", "Ir"], "cell": [[8.154992, -2.718331, 0.0], [2.718331, 8.154992, 0.0], [0.0, 0.0, 19.742347]], "positions": [[7.865153, 2.603709, 15.983726], [2.440014, 2.573593, 15.983726], [2.449311, 5.312743, 15.682297], [10.6136, 5.333562, 15.983726], [7.906791, -0.133215, 15.983726], [9.245065, 3.939714, 17.816156], [3.808549, 3.967441, 17.816156], [6.512943, 1.235319, 17.816156], [1.090145, 1.235247, 17.852716], [9.259001, 1.235174, 17.816156], [10.582597, 5.306765, 0.010557], [7.879994, -0.102212, 0.010557], [7.89195, 2.572706, 0.010557], [2.471017, 2.60039, 0.010557], [2.449311, 5.312743, 0.010557], [1.090145, 1.235247, 1.910745], [9.259001, 1.235174, 1.947305], [9.245065, 3.939714, 1.947305], [3.808549, 3.967441, 1.947305], [6.512943, 1.235319, 1.947305], [2.440014, 2.573593, 3.779735], [2.449311, 5.312743, 4.081163], [5.176938, 2.615231, 3.779735], [7.906791, -0.133215, 3.779735], [7.865153, 2.603709, 3.779735], [8.723705, 2.317525, 13.650908], [2.726198, 3.432145, 13.650908], [10.327416, 4.47501, 13.650908], [7.04824, 0.152968, 13.650908], [1.090145, 1.235247, 13.952337], [2.449311, 5.312743, 11.781919], [4.632236, 3.692879, 11.818478], [6.787506, 2.059006, 11.818478], [8.984439, 0.411487, 11.818478], [8.421378, 4.214276, 11.818478], [7.088279, 0.161693, 9.88173], [1.090145, 1.235247, 9.88173], [8.683665, 2.308801, 9.88173], [2.734922, 3.392105, 9.88173], [10.318692, 4.51505, 9.88173], [8.984439, 0.411487, 7.944983], [2.984717, 1.495946, 7.944983], [2.449311, 5.312743, 7.981542], [4.632236, 3.692879, 7.944983], [6.787506, 2.059006, 7.944983], [2.726198, 3.432145, 6.112553], [10.327416, 4.47501, 6.112553], [7.04824, 0.152968, 6.112553], [1.090145, 1.235247, 5.811124], [8.723705, 2.317525, 6.112553], [2.428492, -0.114621, 15.983726], [7.876675, 5.291924, 15.983726], [5.167641, -0.123918, 15.682297], [5.176938, 2.615231, 15.983726], [5.188461, 5.303446, 15.983726], [3.808404, 1.221383, 17.816156], [6.526879, -1.46922, 17.816156], [3.794613, 6.671981, 17.816156], [6.526807, 3.953578, 17.852716], [6.540671, 6.671836, 17.816156], [5.145935, 2.588434, 0.010557], [5.161664, 5.334449, 0.010557], [2.455289, -0.145625, 0.010557], [7.907679, 5.318721, 0.010557], [5.167641, -0.123918, 0.010557], [6.526807, 3.953578, 1.910745], [6.540671, 6.671836, 1.947305], [3.808404, 1.221383, 1.947305], [6.526879, -1.46922, 1.947305], [3.794613, 6.671981, 1.947305], [7.876675, 5.291924, 3.779735], [5.167641, -0.123918, 4.081163], [10.6136, 5.333562, 3.779735], [5.188461, 5.303446, 3.779735], [2.428492, -0.114621, 3.779735], [3.287043, -0.400805, 13.650908], [8.162859, 6.150475, 13.650908], [4.890755, 1.75668, 13.650908], [4.329909, 5.58963, 13.650908], [6.526807, 3.953578, 13.952337], [5.167641, -0.123918, 11.781919], [7.350566, -1.743783, 11.818478], [4.069175, 7.495668, 11.818478], [6.266108, 5.848149, 11.818478], [2.984717, 1.495946, 11.818478], [4.369949, 5.598354, 9.88173], [6.526807, 3.953578, 9.88173], [3.247004, -0.40953, 9.88173], [8.171584, 6.110436, 9.88173], [4.88203, 1.796719, 9.88173], [6.266108, 5.848149, 7.944983], [8.421378, 4.214276, 7.944983], [5.167641, -0.123918, 7.981542], [7.350566, -1.743783, 7.944983], [4.069175, 7.495668, 7.944983], [8.162859, 6.150475, 6.112553], [4.890755, 1.75668, 6.112553], [4.329909, 5.58963, 6.112553], [6.526807, 3.953578, 5.811124], [3.287043, -0.400805, 6.112553]]}}, {"cell": "Σ5(100) twist boundary with one P", "site": "in place of one Ir, 0.6 Å from site 1, with like sites only 2.50 Å apart, 5 neighbours at 2.25–2.47 Å and the next at 2.81", "energy_from_the_grain_eV": -1.666, "k_mesh": [4, 4, 2], "energy_eV": -1183670.325634388, "stress_GPa": [[0.8761, -0.0322, -0.5261], [-0.0322, 1.2813, 0.67], [-0.5261, 0.67, 0.7729]], "total_site_moment_bohr_magnetons": 0.0, "start_made_by": "relaxation in the learned potential PET-OMat", "start_angstrom": {"symbols": ["Ir", "Ir", "Ir", "Ir", "Ir", "Ir", "Ir", "Ir", "Ir", "Ir", "Ir", "Ir", "Ir", "Ir", "Ir", "Ir", "Ir", "Ir", "Ir", "Ir", "Ir", "Ir", "Ir", "Ir", "Ir", "Ir", "Ir", "Ir", "Ir", "Ir", "Ir", "Ir", "Ir", "Ir", "Ir", "Ir", "Ir", "Ir", "Ir", "Ir", "Ir", "Ir", "Ir", "Ir", "Ir", "Ir", "Ir", "P", "Ir", "Ir", "Ir", "Ir", "Ir", "Ir", "Ir", "Ir", "Ir", "Ir", "Ir", "Ir", "Ir", "Ir", "Ir", "Ir", "Ir", "Ir", "Ir", "Ir", "Ir", "Ir", "Ir", "Ir", "Ir", "Ir", "Ir", "Ir", "Ir", "Ir", "Ir", "Ir", "Ir", "Ir", "Ir", "Ir", "Ir", "Ir", "Ir", "Ir", "Ir", "Ir", "Ir", "Ir", "Ir", "Ir", "Ir", "Ir", "Ir", "Ir", "Ir", "Ir"], "cell": [[8.154992, -2.718331, 0.0], [2.718331, 8.154992, 0.0], [0.0, 0.0, 19.742347]], "positions": [[7.851344, 2.634206, 15.984526], [2.420286, 2.597678, 15.990273], [2.439852, 5.325897, 15.681493], [10.591029, 5.357636, 15.978268], [7.891162, -0.103982, 15.985796], [9.222162, 3.971662, 17.822137], [3.791814, 3.986784, 17.82535], [6.498368, 1.26689, 17.820661], [1.06298, 1.265753, 17.855059], [9.239341, 1.264164, 17.820414], [10.557478, 5.345749, 0.02054], [7.85177, -0.069211, 0.035119], [7.867065, 2.60401, 0.021876], [2.442297, 2.632595, 0.020684], [2.417124, 5.344986, 0.020987], [1.034537, 1.293934, 1.942911], [9.219348, 1.263031, 1.96655], [9.223642, 3.987348, 1.947873], [3.772747, 3.996282, 1.952332], [6.504515, 1.257527, 1.985088], [2.392184, 2.604421, 3.787336], [2.4392, 5.340611, 4.032883], [5.147428, 2.650639, 3.779653], [7.842725, 0.005161, 4.213943], [7.823158, 2.679467, 3.766133], [8.739996, 2.299765, 13.658036], [2.747065, 3.412206, 13.645359], [10.355343, 4.458761, 13.646628], [7.065954, 0.131972, 13.639832], [1.102102, 1.225012, 13.950126], [2.46831, 5.293464, 11.774367], [4.651204, 3.664575, 11.809718], [6.811915, 2.035071, 11.809337], [9.006349, 0.391188, 11.81229], [8.449202, 4.192457, 11.816941], [7.119097, 0.133442, 9.868013], [1.118001, 1.20831, 9.875062], [8.709235, 2.284579, 9.871266], [2.773357, 3.362072, 9.883143], [10.347158, 4.472664, 9.882242], [9.017341, 0.384158, 7.932219], [3.025926, 1.462343, 7.94426], [2.473975, 5.275948, 7.984932], [4.674903, 3.653411, 7.945186], [6.832908, 2.019071, 7.898809], [2.777732, 3.397617, 6.117643], [10.355612, 4.423302, 6.10459], [7.066448, 0.097698, 6.362423], [1.151758, 1.156739, 5.862274], [8.797941, 2.246255, 6.029255], [2.412759, -0.088798, 15.983176], [7.853141, 5.320541, 15.995323], [5.156184, -0.109952, 15.682548], [5.159073, 2.638994, 15.980959], [5.170851, 5.330038, 15.993445], [3.78564, 1.252451, 17.820877], [6.503226, -1.435775, 17.818789], [3.765891, 6.695947, 17.821929], [6.508661, 3.99039, 17.867148], [6.511128, 6.710666, 17.832812], [5.126365, 2.614131, 0.021844], [5.127098, 5.374829, 0.015974], [2.416006, -0.096916, 0.026321], [7.888874, 5.359306, 0.018061], [5.145805, -0.082361, 0.020275], [6.494019, 3.995868, 1.899502], [6.508107, 6.71482, 1.938776], [3.769437, 1.261825, 1.953406], [6.509469, -1.404237, 1.991584], [3.755304, 6.714885, 1.956885], [7.841785, 5.328901, 3.753791], [5.100036, -0.107376, 4.009029], [10.574384, 5.407173, 3.811307], [5.16415, 5.33888, 3.769911], [2.38897, -0.081568, 3.77424], [3.305874, -0.422208, 13.654189], [8.186123, 6.128816, 13.650144], [4.9144, 1.735853, 13.648872], [4.349022, 5.568474, 13.641798], [6.534087, 3.941364, 13.952965], [5.191939, -0.154048, 11.772095], [7.377074, -1.766965, 11.808003], [4.101301, 7.473922, 11.806044], [6.29203, 5.815278, 11.811998], [3.013851, 1.472213, 11.813861], [4.402315, 5.569202, 9.876861], [6.563203, 3.931789, 9.879289], [3.272158, -0.434855, 9.875156], [8.204061, 6.078722, 9.867275], [4.919266, 1.765206, 9.871959], [6.301811, 5.813721, 7.935939], [8.454589, 4.177119, 7.919301], [5.199781, -0.158225, 7.962514], [7.395086, -1.761328, 7.899153], [4.098433, 7.467174, 7.944897], [8.186783, 6.126947, 6.081568], [4.912203, 1.724587, 6.084318], [4.356201, 5.556039, 6.122961], [6.531249, 3.930846, 5.826078], [3.320828, -0.436247, 6.088399]]}, "relaxed_by_dft_angstrom": {"symbols": ["Ir", "Ir", "Ir", "Ir", "Ir", "Ir", "Ir", "Ir", "Ir", "Ir", "Ir", "Ir", "Ir", "Ir", "Ir", "Ir", "Ir", "Ir", "Ir", "Ir", "Ir", "Ir", "Ir", "Ir", "Ir", "Ir", "Ir", "Ir", "Ir", "Ir", "Ir", "Ir", "Ir", "Ir", "Ir", "Ir", "Ir", "Ir", "Ir", "Ir", "Ir", "Ir", "Ir", "Ir", "Ir", "Ir", "Ir", "P", "Ir", "Ir", "Ir", "Ir", "Ir", "Ir", "Ir", "Ir", "Ir", "Ir", "Ir", "Ir", "Ir", "Ir", "Ir", "Ir", "Ir", "Ir", "Ir", "Ir", "Ir", "Ir", "Ir", "Ir", "Ir", "Ir", "Ir", "Ir", "Ir", "Ir", "Ir", "Ir", "Ir", "Ir", "Ir", "Ir", "Ir", "Ir", "Ir", "Ir", "Ir", "Ir", "Ir", "Ir", "Ir", "Ir", "Ir", "Ir", "Ir", "Ir", "Ir", "Ir"], "cell": [[8.154992, -2.718331, 0.0], [2.718331, 8.154992, 0.0], [0.0, 0.0, 19.742347]], "positions": [[7.859898, 2.643681, 15.991372], [2.424616, 2.606401, 15.998401], [2.445806, 5.332541, 15.682852], [10.596535, 5.36484, 15.977462], [7.895426, -0.092385, 15.987689], [9.229794, 3.980636, 17.824274], [3.797619, 3.995456, 17.826434], [6.502644, 1.273321, 17.823555], [1.069684, 1.274241, 17.857583], [9.244588, 1.272683, 17.825045], [10.567247, 5.357594, 0.025268], [7.860195, -0.062474, 0.033005], [7.87646, 2.609743, 0.024207], [2.446079, 2.638977, 0.024105], [2.426932, 5.357251, 0.019364], [1.036821, 1.307196, 1.958712], [9.233976, 1.273513, 1.966231], [9.233092, 3.992995, 1.948114], [3.784145, 4.005402, 1.949759], [6.50747, 1.278486, 1.967573], [2.428847, 2.620313, 3.78182], [2.445315, 5.347837, 4.055984], [5.157233, 2.674841, 3.786832], [7.937142, 0.003352, 4.154046], [7.844494, 2.678733, 3.768752], [8.743137, 2.292645, 13.666271], [2.760107, 3.407445, 13.652694], [10.35868, 4.45103, 13.654088], [7.071163, 0.126679, 13.644296], [1.111974, 1.217982, 13.949278], [2.473255, 5.294114, 11.777249], [4.649569, 3.658132, 11.808271], [6.818183, 2.032327, 11.816194], [9.011158, 0.384799, 11.825741], [8.452108, 4.189856, 11.82776], [7.130808, 0.13047, 9.868311], [1.119405, 1.200388, 9.881722], [8.717131, 2.28023, 9.881705], [2.769259, 3.356891, 9.883802], [10.347561, 4.474763, 9.880252], [9.029687, 0.386425, 7.956447], [3.012014, 1.458651, 7.951063], [2.469471, 5.276956, 7.984506], [4.668204, 3.645551, 7.941515], [6.851775, 2.024889, 7.946608], [2.758875, 3.395635, 6.123231], [10.363629, 4.430896, 6.118698], [6.510493, -0.007687, 5.890644], [1.144949, 1.170448, 5.903466], [8.760797, 2.237786, 6.060697], [2.418797, -0.080221, 15.986448], [7.858808, 5.327524, 16.000179], [5.154657, -0.102417, 15.689349], [5.163361, 2.645334, 15.980595], [5.174678, 5.338267, 15.995396], [3.791374, 1.25959, 17.821258], [6.511039, -1.429794, 17.820309], [3.77273, 6.704433, 17.822307], [6.517017, 3.998924, 17.87081], [6.520537, 6.716178, 17.830412], [5.128561, 2.618852, 0.022723], [5.129433, 5.378722, 0.01122], [2.423833, -0.095135, 0.025818], [7.894475, 5.367564, 0.023113], [5.153334, -0.076778, 0.021178], [6.503767, 4.003225, 1.899797], [6.511602, 6.714709, 1.93403], [3.778139, 1.261534, 1.955074], [6.51024, -1.408243, 1.984152], [3.76569, 6.720088, 1.95969], [7.847587, 5.314846, 3.753896], [5.082171, -0.096065, 3.988666], [10.58044, 5.394275, 3.813122], [5.170245, 5.348529, 3.778683], [2.394552, -0.068464, 3.778081], [3.309534, -0.424499, 13.661618], [8.190083, 6.124429, 13.654777], [4.921996, 1.735856, 13.64938], [4.357115, 5.562746, 13.643704], [6.544429, 3.942129, 13.96179], [5.19828, -0.156262, 11.778901], [7.382687, -1.772368, 11.81597], [4.105613, 7.469054, 11.816448], [6.294725, 5.803492, 11.815729], [3.018063, 1.467205, 11.822234], [4.400503, 5.56714, 9.889294], [6.565738, 3.922609, 9.878274], [3.277691, -0.441966, 9.873666], [8.208799, 6.077961, 9.87308], [4.919849, 1.756979, 9.875031], [6.293109, 5.799807, 7.950901], [8.451582, 4.172928, 7.921752], [5.231346, -0.166934, 7.995164], [7.423208, -1.739839, 7.906737], [4.102283, 7.467959, 7.948661], [8.182182, 6.08813, 6.10375], [4.930959, 1.720062, 6.114683], [4.3558, 5.547861, 6.127248], [6.528952, 3.882896, 5.833359], [3.29538, -0.443958, 6.103979]]}}, {"cell": "Σ5(100) twist boundary with one P", "site": "interstitial, with like sites only 2.78 Å apart, 9 neighbours at 2.20–2.94 Å and the next at 3.57", "energy_from_the_grain_eV": -1.081, "k_mesh": [4, 4, 2], "energy_eV": -1195618.361228788, "stress_GPa": [[-1.8949, -0.0723, 0.7435], [-0.0723, -1.7065, 0.1616], [0.7435, 0.1616, -3.6218]], "total_site_moment_bohr_magnetons": 0.0, "start_made_by": "relaxation in the learned potential PET-OMat", "start_angstrom": {"symbols": ["Ir", "Ir", "Ir", "Ir", "Ir", "Ir", "Ir", "Ir", "Ir", "Ir", "Ir", "Ir", "Ir", "Ir", "Ir", "Ir", "Ir", "Ir", "Ir", "Ir", "Ir", "Ir", "Ir", "Ir", "Ir", "Ir", "Ir", "Ir", "Ir", "Ir", "Ir", "Ir", "Ir", "Ir", "Ir", "Ir", "Ir", "Ir", "Ir", "Ir", "Ir", "Ir", "Ir", "Ir", "Ir", "Ir", "Ir", "Ir", "Ir", "Ir", "Ir", "Ir", "Ir", "Ir", "Ir", "Ir", "Ir", "Ir", "Ir", "Ir", "Ir", "Ir", "Ir", "Ir", "Ir", "Ir", "Ir", "Ir", "Ir", "Ir", "Ir", "Ir", "Ir", "Ir", "Ir", "Ir", "Ir", "Ir", "Ir", "Ir", "Ir", "Ir", "Ir", "Ir", "Ir", "Ir", "Ir", "Ir", "Ir", "Ir", "Ir", "Ir", "Ir", "Ir", "Ir", "Ir", "Ir", "Ir", "Ir", "Ir", "P"], "cell": [[8.154992, -2.718331, 0.0], [2.718331, 8.154992, 0.0], [0.0, 0.0, 19.742347]], "positions": [[7.893307, 2.610616, 15.988402], [2.474271, 2.57772, 15.978893], [2.466218, 5.322028, 15.687323], [10.645908, 5.346198, 15.977446], [7.937906, -0.123462, 15.969974], [9.284644, 3.946503, 17.799183], [3.84552, 3.971188, 17.800121], [6.548061, 1.243766, 17.805722], [1.12808, 1.248467, 17.838346], [9.29034, 1.242864, 17.796826], [10.630478, 5.321963, -0.005073], [7.9185, -0.092666, 0.00555], [7.936518, 2.581996, -0.010094], [2.508408, 2.618353, -0.015204], [2.50411, 5.332015, -0.024891], [1.149201, 1.253517, 1.879286], [9.325058, 1.263411, 1.8878], [9.298556, 3.942955, 1.896993], [3.857304, 3.977824, 1.911069], [6.556035, 1.260993, 1.923416], [2.527142, 2.593562, 3.756551], [2.470238, 5.293002, 4.11346], [5.226919, 2.668084, 3.771088], [8.115585, 0.03037, 3.813786], [7.919976, 2.630906, 3.741526], [8.693053, 2.305946, 13.655972], [2.697325, 3.432928, 13.65765], [10.292631, 4.470772, 13.666823], [7.019046, 0.144563, 13.661579], [1.075392, 1.233609, 13.948459], [2.410078, 5.308278, 11.803514], [4.596607, 3.685839, 11.840787], [6.755431, 2.050904, 11.840414], [8.955021, 0.397744, 11.837922], [8.383863, 4.207996, 11.840097], [7.050873, 0.156533, 9.901107], [1.055027, 1.227138, 9.905913], [8.643151, 2.298684, 9.909335], [2.695282, 3.385222, 9.904743], [10.281357, 4.505254, 9.907589], [8.954395, 0.404143, 7.980561], [2.942436, 1.490566, 7.96458], [2.405464, 5.297975, 8.00717], [4.58539, 3.691385, 7.974893], [6.738215, 2.075149, 7.991101], [2.696545, 3.432019, 6.132775], [10.293293, 4.441848, 6.161615], [7.019534, 0.178844, 6.177326], [1.119229, 1.237705, 5.851898], [8.674754, 2.294231, 6.12711], [2.455319, -0.10385, 15.985595], [7.913441, 5.295855, 15.976138], [5.183587, -0.117955, 15.686467], [5.213567, 2.622795, 15.97677], [5.22557, 5.312296, 15.968724], [3.850995, 1.222029, 17.80137], [6.565217, -1.459352, 17.799683], [3.829499, 6.682973, 17.796681], [6.571267, 3.966834, 17.83927], [6.579783, 6.682923, 17.796372], [5.182097, 2.590806, -0.01601], [5.215185, 5.329259, -0.035177], [2.498778, -0.133954, -0.012796], [7.954063, 5.330201, -0.002632], [5.213993, -0.119853, 0.001335], [6.559228, 3.965879, 1.862914], [6.563015, 6.676705, 1.912902], [3.853009, 1.234288, 1.911044], [6.578201, -1.466911, 1.874256], [3.863315, 6.666447, 1.866585], [7.801907, 5.21959, 3.792121], [5.037523, 0.073466, 4.043708], [10.766099, 5.2021, 3.788027], [5.188774, 5.32035, 3.77323], [2.456943, -0.113955, 3.751304], [3.262593, -0.408422, 13.655757], [8.135192, 6.152316, 13.650243], [4.860803, 1.751601, 13.667016], [4.299129, 5.586423, 13.666056], [6.51306, 3.955792, 13.949281], [5.132839, -0.124136, 11.796373], [7.3179, -1.748434, 11.832103], [4.035204, 7.491899, 11.842997], [6.232654, 5.839501, 11.835197], [2.950149, 1.490634, 11.840396], [4.308434, 5.589327, 9.928798], [6.479386, 3.948214, 9.917997], [3.203562, -0.415211, 9.91073], [8.137334, 6.105883, 9.907654], [4.843962, 1.792187, 9.902603], [6.171329, 5.84195, 8.025692], [8.374779, 4.181617, 8.004699], [5.110551, -0.122118, 8.028419], [7.324536, -1.762022, 8.006942], [4.032514, 7.480948, 7.979566], [8.057401, 6.074479, 6.249034], [4.847878, 1.774967, 6.13239], [4.296453, 5.582312, 6.127502], [6.483127, 3.946387, 5.825813], [3.23697, -0.413593, 6.143994], [6.631488, -1.444501, 4.550576]]}, "relaxed_by_dft_angstrom": {"symbols": ["Ir", "Ir", "Ir", "Ir", "Ir", "Ir", "Ir", "Ir", "Ir", "Ir", "Ir", "Ir", "Ir", "Ir", "Ir", "Ir", "Ir", "Ir", "Ir", "Ir", "Ir", "Ir", "Ir", "Ir", "Ir", "Ir", "Ir", "Ir", "Ir", "Ir", "Ir", "Ir", "Ir", "Ir", "Ir", "Ir", "Ir", "Ir", "Ir", "Ir", "Ir", "Ir", "Ir", "Ir", "Ir", "Ir", "Ir", "Ir", "Ir", "Ir", "Ir", "Ir", "Ir", "Ir", "Ir", "Ir", "Ir", "Ir", "Ir", "Ir", "Ir", "Ir", "Ir", "Ir", "Ir", "Ir", "Ir", "Ir", "Ir", "Ir", "Ir", "Ir", "Ir", "Ir", "Ir", "Ir", "Ir", "Ir", "Ir", "Ir", "Ir", "Ir", "Ir", "Ir", "Ir", "Ir", "Ir", "Ir", "Ir", "Ir", "Ir", "Ir", "Ir", "Ir", "Ir", "Ir", "Ir", "Ir", "Ir", "Ir", "P"], "cell": [[8.154992, -2.718331, 0.0], [2.718331, 8.154992, 0.0], [0.0, 0.0, 19.742347]], "positions": [[7.900062, 2.609458, 15.991506], [2.479749, 2.580226, 15.977872], [2.471893, 5.326245, 15.687949], [10.651593, 5.347697, 15.979411], [7.938064, -0.119606, 15.968944], [9.288459, 3.943326, 17.796105], [3.847246, 3.971725, 17.798446], [6.550202, 1.245883, 17.806761], [1.131783, 1.250489, 17.838899], [9.295417, 1.241709, 17.799439], [10.631924, 5.323163, -0.008012], [7.919354, -0.095014, 0.003035], [7.941162, 2.581737, -0.005473], [2.511277, 2.618647, -0.010075], [2.509376, 5.332548, -0.024756], [1.154541, 1.253513, 1.880671], [9.322229, 1.259325, 1.893573], [9.293534, 3.944255, 1.892721], [3.854014, 3.980708, 1.909775], [6.561667, 1.262503, 1.922145], [2.534995, 2.585464, 3.757111], [2.465949, 5.285224, 4.129043], [5.230249, 2.670889, 3.764071], [8.118578, 0.044033, 3.824763], [7.917381, 2.639714, 3.737258], [8.683983, 2.304104, 13.65401], [2.689539, 3.432453, 13.656524], [10.285867, 4.469967, 13.671835], [7.017499, 0.14187, 13.660164], [1.069387, 1.232359, 13.950005], [2.403937, 5.309102, 11.802513], [4.591499, 3.68553, 11.842992], [6.750389, 2.052002, 11.838322], [8.951583, 0.396307, 11.83657], [8.380253, 4.207264, 11.840555], [7.048317, 0.155635, 9.900945], [1.052408, 1.225986, 9.905391], [8.638789, 2.299344, 9.903599], [2.692285, 3.383682, 9.90483], [10.278149, 4.502934, 9.910181], [8.950241, 0.404215, 7.978533], [2.937389, 1.490631, 7.964453], [2.41047, 5.297816, 8.006663], [4.588017, 3.688142, 7.971384], [6.737119, 2.074289, 7.989864], [2.69553, 3.429168, 6.133653], [10.28971, 4.441355, 6.168204], [7.018794, 0.177097, 6.179741], [1.113744, 1.230469, 5.844331], [8.676599, 2.292249, 6.124049], [2.459197, -0.100704, 15.986975], [7.919932, 5.293918, 15.973112], [5.188324, -0.115587, 15.685977], [5.218907, 2.619612, 15.978135], [5.230598, 5.311872, 15.967426], [3.8528, 1.221794, 17.803446], [6.568082, -1.457013, 17.794909], [3.833425, 6.683168, 17.797301], [6.578013, 3.967829, 17.841727], [6.584708, 6.683132, 17.791835], [5.18444, 2.589808, -0.01497], [5.21785, 5.328448, -0.037142], [2.503919, -0.130028, -0.014441], [7.956174, 5.331203, -0.008087], [5.2186, -0.118588, 0.003547], [6.559067, 3.97827, 1.866263], [6.558243, 6.676334, 1.905435], [3.863752, 1.229227, 1.915714], [6.578026, -1.46748, 1.872297], [3.858779, 6.675372, 1.861485], [7.79577, 5.231649, 3.797221], [5.04708, 0.076329, 4.079428], [10.773678, 5.184156, 3.793517], [5.177367, 5.328796, 3.768993], [2.463013, -0.1135, 3.748526], [3.25841, -0.409357, 13.657131], [8.130188, 6.151477, 13.649787], [4.855971, 1.752861, 13.668804], [4.293759, 5.583926, 13.668111], [6.508264, 3.954082, 13.949592], [5.131103, -0.125081, 11.795924], [7.314686, -1.749178, 11.833987], [4.029239, 7.492708, 11.846214], [6.227802, 5.837385, 11.835327], [2.948355, 1.48776, 11.840201], [4.303737, 5.590255, 9.932712], [6.473398, 3.947028, 9.917049], [3.200696, -0.414233, 9.912957], [8.130586, 6.10445, 9.906622], [4.841289, 1.790869, 9.9018], [6.174603, 5.839971, 8.026523], [8.371897, 4.187586, 7.99856], [5.105236, -0.122586, 8.025628], [7.320833, -1.764032, 8.011053], [4.032113, 7.478654, 7.9794], [8.075407, 6.081748, 6.245406], [4.841857, 1.778253, 6.131935], [4.303163, 5.581899, 6.127048], [6.480283, 3.943616, 5.81828], [3.235275, -0.416538, 6.141676], [6.641186, -1.454956, 4.523288]]}}], "run_times": ["r²SCAN equation of state in the DFT code (1 atoms): 7 s on 16 vCPUs (AMD EPYC).", "vibrations with the learned potential PET-OMat (108 atoms): 88 s on 16 vCPUs (AMD EPYC).", "search for sites, and vibrations, with the learned potential PET-OMat, 4 runs (88 to 108 atoms): 159 to 267 s each on 16 vCPUs (AMD EPYC).", "r²SCAN relaxation, 12 runs (88 to 108 atoms): 32 to 2,598 s each on 16 vCPUs (AMD EPYC, Intel Xeon).", "r²SCAN relaxation (108 atoms): 332 s on 60 vCPUs (AMD EPYC).", "search for the boundary's structure with the learned potential PET-OMat, 3 runs (88 to 100 atoms): 63 to 69 s each on 16 vCPUs (AMD EPYC)."]}